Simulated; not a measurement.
{"material": "Fe in hcp Co at 500 K", "family": "solutes at the grain boundaries of liners, plugs and other chip metals", "design": {"metal": "hcp Co", "solute": "Fe", "kelvin": 500}, "subject": "A solute's segregation to high-angle grain boundaries of a metal", "method": "The DFT code: r²SCAN with PAW at 420 eV and Gaussian smearing of 0.2 eV, extrapolated to none, with spin where the host is Co, and a starting spin on solutes that may keep one. One solute lies in a crystal of 96 to 128 atoms, or at one of three high-angle boundaries in a periodic bicrystal of 80 to 112. The learned potential PET-OMat (or PET-MAD, for Ti, and for O and F in Co, Mo and W) picks up to four sites at each, and DFT relaxes them. The boundaries' widths, the harmonic vibrations and the thermal expansion come from such a potential. White and Coghlan's isotherm combines the sites. Each energy is corrected, from DFT's stress, for the strain that the cell would release if the grain could swell or the boundary widen. The boundary's stiffness is the potential's.", "check_against_measurements": {"summary": "No usable free energy of one solute was found measured in any of these metals, so the checks are on others. On fourteen pairs in Cu, Ni, Al, Pt and Nb, the change between two solutes was 0.28 eV off, against 0.46 for predicting no change, and on ten in Fe it was 0.55 against 0.35, mostly since P and S were 1.1 and 0.7 eV too strong, with nearly every large change in the right direction. The measured values were about 0.6 of ours, so the error grows with the strength. Four pairs in hcp metals were checked, which is too few for a verdict. Ca and Y in Mg (−0.37 and −0.25 eV) were near the −0.32 and −0.27 that we derived from single boundaries' profiles (Mouhib 2024, whose own value from the peak is about −0.16, and Robson 2016). Co and Cr in Zr were too strong by 1.2 and 0.5 eV, against tracer diffusion's −0.07 and 0 (Corvalán Moya 2007), and the cause is unchecked. In an as-grown Ru film, which needn't be at equilibrium, one impurity that segregates in our calculation wasn't enriched at the boundaries (Wang and co-workers). Nothing checks the deepest site or the added volume, and the clean boundaries' energies, which the reports print, failed a check against hot metals, by threefold in W and Mo.", "properties": {"free energy of segregation to the boundaries": {"bar": "unchecked", "least_change_taken_as_resolved": "0.7 eV"}}, "failed": {"a clean boundary's energy": "an error in a change of 0.60 in the logarithm, against a bar of 0.30 and 0.50 for predicting no change"}}, "limits": "Three ordered boundaries stand for a polycrystal's. The sites fill independently, so solutes neither attract nor repel one another, beyond their own images 5 to 10 Å away. Whether the solute would dissolve or precipitate isn't tested. A site is set aside if the boundary rebuilds around it and stays so without the solute. In the small cell one grain can slide about 1 Å towards a solute. Such sites are kept, and their number is rough. A solute with no preference comes out near −0.05 eV, since the sites that are counted can make several monolayers. The boundaries in Ti, hcp Co and Au include twins or other boundaries of low energy, since some that are more general rebuild in the potential. r²SCAN in the DFT code gives hcp Co a fault of −75 mJ/m², against a measured 27 (Korner 1983), and magnetises Pd, which is held nonmagnetic here. The causes are unchecked. A solute with spin starts from one state in each cell, and no lower one is sought. In test cells of non-magnetic metals, of which only Cu's had a grain boundary, other starts lowered none by more than 0.13 eV, except Co in Au (0.7 eV). At the twist boundaries of Ti and hcp Co, the k-mesh lacks some of the cell's symmetry along its long axis, which the DFT code may warn of. The effect wasn't measured.", "values": [{"property": "volume that one dissolved atom adds", "value": 1.346, "unit": "Å³"}, {"property": "free energy of segregation to the boundaries", "value": -0.314, "unit": "eV"}, {"property": "segregation energy at the deepest site that was calculated", "value": -0.314, "unit": "eV"}], "free_energy_of_segregation_eV_by_kelvin": {"400": -0.312, "500": -0.314, "600": -0.32, "700": -0.328, "800": -0.338, "900": -0.349}, "report": "Co is hcp here, with a = 2.471 Å, c = 4.017 Å and a bulk modulus of 233 GPa, and is ferromagnetic, with 1.88 µB an atom.\nIn the grain, Fe (in place of one Co, 12 neighbours at 2.49–2.50 Å and the next at 3.48, +2.9 µB) changes the volume by +1.35 Å³, or +13% of one Co atom's. The learned potential PET-OMat relaxed that cell, and r²SCAN relaxed it further.\nThe energy to move one Fe from the grain to each site, without vibrations, so that a negative one attracts it. The learned potential PET-OMat picked and first relaxed these sites, and r²SCAN in the DFT code relaxed them further wherever its forces asked for that. A site's number names a place in that clean boundary, and is the same for every solute in this metal. Its count can take in other sites that are nearly alike.\n  (11-22) twin, clean 0.46 J/m² at 0 K:\n    -0.31 eV, counted as 19.8 sites/nm² (in place of one Co, 0.5 Å from site 1, with like sites only 2.31 Å apart, 10 neighbours at 2.38–2.57 Å and the next at 2.87, +2.9 µB)\n    -0.15 eV, counted as 9.9 sites/nm² (in place of one Co, 0.1 Å from site 3, with like sites only 2.48 Å apart, 12 neighbours at 2.45–2.64 Å and the next at 3.32, +3.0 µB)\n    -0.01 eV, counted as 49.5 sites/nm² (in place of one Co, 0.0 Å from site 2, with like sites only 2.46 Å apart, 12 neighbours at 2.45–2.54 Å and the next at 3.42, +2.9 µB)\n  (10-13) twin, clean 0.31 J/m² at 0 K:\n    -0.16 eV, counted as 5.3 sites/nm² (in place of one Co, 0.0 Å from site 4, with like sites only 2.47 Å apart, 12 neighbours at 2.47–2.59 Å and the next at 3.45, +3.0 µB)\n    -0.14 eV, counted as 10.7 sites/nm² (in place of one Co, 0.0 Å from site 1, with like sites only 2.33 Å apart, 11 neighbours at 2.36–2.53 Å and the next at 3.36, +2.9 µB)\n    -0.11 eV, counted as 26.7 sites/nm² (in place of one Co, 0.0 Å from site 2, with like sites only 2.47 Å apart, 12 neighbours at 2.43–2.62 Å and the next at 3.42, +2.9 µB)\n  Σ7(0001) twist, clean 0.39 J/m² at 0 K:\n    -0.12 eV, counted as 16.2 sites/nm² (in place of one Co, 0.0 Å from site 1, with like sites only 2.26 Å apart, 13 neighbours at 2.30–3.10 Å and the next at 3.35, +2.9 µB)\n    -0.10 eV, counted as 37.8 sites/nm² (in place of one Co, 0.0 Å from site 3, 12 neighbours at 2.41–2.54 Å and the next at 3.43, +2.9 µB)\n    -0.08 eV, counted as 16.2 sites/nm² (in place of one Co, 0.0 Å from site 2, with like sites only 2.35 Å apart, 13 neighbours at 2.36–3.09 Å and the next at 3.44, +2.9 µB)\nTo the three boundaries together, at 500 K and a quarter of a monolayer, the free energy of segregation is -0.31 eV. It would be -0.25 without the vibrations and thermal expansion, which are the learned potential's, on the structures that it relaxed.\nThe isotherm gives every solute a lone atom's energy, even on neighbouring sites. If only every second one could fill where like sites are marked as close, and no site but those listed, the free energy would be -0.22 eV.", "cells": [{"cell": "clean grain", "dft_version": "0.2.0", "k_mesh": [7, 7, 5], "energy_eV": -492626.2541884353, "stress_GPa": [[-0.0817, 0.0, -0.0], [0.0, -0.0817, -0.0], [-0.0, -0.0, -0.3744]], "total_site_moment_bohr_magnetons": 180.86, "start_made_by": "the ideal lattice", "start_angstrom": {"symbols": ["Co", "Co", "Co", "Co", "Co", "Co", "Co", "Co", "Co", "Co", "Co", "Co", "Co", "Co", "Co", "Co", "Co", "Co", "Co", "Co", "Co", "Co", "Co", "Co", "Co", "Co", "Co", "Co", "Co", "Co", "Co", "Co", "Co", "Co", "Co", "Co", "Co", "Co", "Co", "Co", "Co", "Co", "Co", "Co", "Co", "Co", "Co", "Co", "Co", "Co", "Co", "Co", "Co", "Co", "Co", "Co", "Co", "Co", "Co", "Co", "Co", "Co", "Co", "Co", "Co", "Co", "Co", "Co", "Co", "Co", "Co", "Co", "Co", "Co", "Co", "Co", "Co", "Co", "Co", "Co", "Co", "Co", "Co", "Co", "Co", "Co", "Co", "Co", "Co", "Co", "Co", "Co", "Co", "Co", "Co", "Co"], "cell": [[9.8848, 0.0, 0.0], [-4.9424, 8.560488, 0.0], [0.0, 0.0, 12.0507]], "positions": [[0.0, 0.0, 0.0], [0.0, 1.426748, 2.00845], [0.0, 0.0, 4.0169], [0.0, 1.426748, 6.02535], [0.0, 0.0, 8.0338], [0.0, 1.426748, 10.04225], [-1.2356, 2.140122, 0.0], [-1.2356, 3.56687, 2.00845], [-1.2356, 2.140122, 4.0169], [-1.2356, 3.56687, 6.02535], [-1.2356, 2.140122, 8.0338], [-1.2356, 3.56687, 10.04225], [-2.4712, 4.280244, 0.0], [-2.4712, 5.706992, 2.00845], [-2.4712, 4.280244, 4.0169], [-2.4712, 5.706992, 6.02535], [-2.4712, 4.280244, 8.0338], [-2.4712, 5.706992, 10.04225], [-3.7068, 6.420366, 0.0], [-3.7068, 7.847114, 2.00845], [-3.7068, 6.420366, 4.0169], [-3.7068, 7.847114, 6.02535], [-3.7068, 6.420366, 8.0338], [-3.7068, 7.847114, 10.04225], [2.4712, 0.0, 0.0], [2.4712, 1.426748, 2.00845], [2.4712, 0.0, 4.0169], [2.4712, 1.426748, 6.02535], [2.4712, 0.0, 8.0338], [2.4712, 1.426748, 10.04225], [1.2356, 2.140122, 0.0], [1.2356, 3.56687, 2.00845], [1.2356, 2.140122, 4.0169], [1.2356, 3.56687, 6.02535], [1.2356, 2.140122, 8.0338], [1.2356, 3.56687, 10.04225], [0.0, 4.280244, 0.0], [0.0, 5.706992, 2.00845], [0.0, 4.280244, 4.0169], [0.0, 5.706992, 6.02535], [0.0, 4.280244, 8.0338], [0.0, 5.706992, 10.04225], [-1.2356, 6.420366, 0.0], [-1.2356, 7.847114, 2.00845], [-1.2356, 6.420366, 4.0169], [-1.2356, 7.847114, 6.02535], [-1.2356, 6.420366, 8.0338], [-1.2356, 7.847114, 10.04225], [4.9424, 0.0, 0.0], [4.9424, 1.426748, 2.00845], [4.9424, 0.0, 4.0169], [4.9424, 1.426748, 6.02535], [4.9424, 0.0, 8.0338], [4.9424, 1.426748, 10.04225], [3.7068, 2.140122, 0.0], [3.7068, 3.56687, 2.00845], [3.7068, 2.140122, 4.0169], [3.7068, 3.56687, 6.02535], [3.7068, 2.140122, 8.0338], [3.7068, 3.56687, 10.04225], [2.4712, 4.280244, 0.0], [2.4712, 5.706992, 2.00845], [2.4712, 4.280244, 4.0169], [2.4712, 5.706992, 6.02535], [2.4712, 4.280244, 8.0338], [2.4712, 5.706992, 10.04225], [1.2356, 6.420366, 0.0], [1.2356, 7.847114, 2.00845], [1.2356, 6.420366, 4.0169], [1.2356, 7.847114, 6.02535], [1.2356, 6.420366, 8.0338], [1.2356, 7.847114, 10.04225], [7.4136, 0.0, 0.0], [7.4136, 1.426748, 2.00845], [7.4136, 0.0, 4.0169], [7.4136, 1.426748, 6.02535], [7.4136, 0.0, 8.0338], [7.4136, 1.426748, 10.04225], [6.178, 2.140122, 0.0], [6.178, 3.56687, 2.00845], [6.178, 2.140122, 4.0169], [6.178, 3.56687, 6.02535], [6.178, 2.140122, 8.0338], [6.178, 3.56687, 10.04225], [4.9424, 4.280244, 0.0], [4.9424, 5.706992, 2.00845], [4.9424, 4.280244, 4.0169], [4.9424, 5.706992, 6.02535], [4.9424, 4.280244, 8.0338], [4.9424, 5.706992, 10.04225], [3.7068, 6.420366, 0.0], [3.7068, 7.847114, 2.00845], [3.7068, 6.420366, 4.0169], [3.7068, 7.847114, 6.02535], [3.7068, 6.420366, 8.0338], [3.7068, 7.847114, 10.04225]]}, "relaxed_by_dft_angstrom": {"symbols": ["Co", "Co", "Co", "Co", "Co", "Co", "Co", "Co", "Co", "Co", "Co", "Co", "Co", "Co", "Co", "Co", "Co", "Co", "Co", "Co", "Co", "Co", "Co", "Co", "Co", "Co", "Co", "Co", "Co", "Co", "Co", "Co", "Co", "Co", "Co", "Co", "Co", "Co", "Co", "Co", "Co", "Co", "Co", "Co", "Co", "Co", "Co", "Co", "Co", "Co", "Co", "Co", "Co", "Co", "Co", "Co", "Co", "Co", "Co", "Co", "Co", "Co", "Co", "Co", "Co", "Co", "Co", "Co", "Co", "Co", "Co", "Co", "Co", "Co", "Co", "Co", "Co", "Co", "Co", "Co", "Co", "Co", "Co", "Co", "Co", "Co", "Co", "Co", "Co", "Co", "Co", "Co", "Co", "Co", "Co", "Co"], "cell": [[9.8848, 0.0, 0.0], [-4.9424, 8.560488, 0.0], [0.0, 0.0, 12.0507]], "positions": [[-0.0, 0.0, -0.0], [-0.0, 1.426748, 2.00845], [-0.0, 0.0, 4.0169], [-0.0, 1.426748, 6.02535], [-0.0, 0.0, 8.0338], [-0.0, 1.426748, 10.04225], [-1.2356, 2.140122, -0.0], [-1.2356, 3.56687, 2.00845], [-1.2356, 2.140122, 4.0169], [-1.2356, 3.56687, 6.02535], [-1.2356, 2.140122, 8.0338], [-1.2356, 3.56687, 10.04225], [-2.4712, 4.280244, -0.0], [-2.4712, 5.706992, 2.00845], [-2.4712, 4.280244, 4.0169], [-2.4712, 5.706992, 6.02535], [-2.4712, 4.280244, 8.0338], [-2.4712, 5.706992, 10.04225], [-3.7068, 6.420366, -0.0], [-3.7068, 7.847114, 2.00845], [-3.7068, 6.420366, 4.0169], [-3.7068, 7.847114, 6.02535], [-3.7068, 6.420366, 8.0338], [-3.7068, 7.847114, 10.04225], [2.4712, 0.0, -0.0], [2.4712, 1.426748, 2.00845], [2.4712, 0.0, 4.0169], [2.4712, 1.426748, 6.02535], [2.4712, 0.0, 8.0338], [2.4712, 1.426748, 10.04225], [1.2356, 2.140122, -0.0], [1.2356, 3.56687, 2.00845], [1.2356, 2.140122, 4.0169], [1.2356, 3.56687, 6.02535], [1.2356, 2.140122, 8.0338], [1.2356, 3.56687, 10.04225], [-0.0, 4.280244, -0.0], [-0.0, 5.706992, 2.00845], [-0.0, 4.280244, 4.0169], [-0.0, 5.706992, 6.02535], [-0.0, 4.280244, 8.0338], [-0.0, 5.706992, 10.04225], [-1.2356, 6.420366, -0.0], [-1.2356, 7.847114, 2.00845], [-1.2356, 6.420366, 4.0169], [-1.2356, 7.847114, 6.02535], [-1.2356, 6.420366, 8.0338], [-1.2356, 7.847114, 10.04225], [4.9424, 0.0, -0.0], [4.9424, 1.426748, 2.00845], [4.9424, 0.0, 4.0169], [4.9424, 1.426748, 6.02535], [4.9424, 0.0, 8.0338], [4.9424, 1.426748, 10.04225], [3.7068, 2.140122, -0.0], [3.7068, 3.56687, 2.00845], [3.7068, 2.140122, 4.0169], [3.7068, 3.56687, 6.02535], [3.7068, 2.140122, 8.0338], [3.7068, 3.56687, 10.04225], [2.4712, 4.280244, -0.0], [2.4712, 5.706992, 2.00845], [2.4712, 4.280244, 4.0169], [2.4712, 5.706992, 6.02535], [2.4712, 4.280244, 8.0338], [2.4712, 5.706992, 10.04225], [1.2356, 6.420366, -0.0], [1.2356, 7.847114, 2.00845], [1.2356, 6.420366, 4.0169], [1.2356, 7.847114, 6.02535], [1.2356, 6.420366, 8.0338], [1.2356, 7.847114, 10.04225], [7.4136, 0.0, -0.0], [7.4136, 1.426748, 2.00845], [7.4136, 0.0, 4.0169], [7.4136, 1.426748, 6.02535], [7.4136, 0.0, 8.0338], [7.4136, 1.426748, 10.04225], [6.178, 2.140122, -0.0], [6.178, 3.56687, 2.00845], [6.178, 2.140122, 4.0169], [6.178, 3.56687, 6.02535], [6.178, 2.140122, 8.0338], [6.178, 3.56687, 10.04225], [4.9424, 4.280244, -0.0], [4.9424, 5.706992, 2.00845], [4.9424, 4.280244, 4.0169], [4.9424, 5.706992, 6.02535], [4.9424, 4.280244, 8.0338], [4.9424, 5.706992, 10.04225], [3.7068, 6.420366, -0.0], [3.7068, 7.847114, 2.00845], [3.7068, 6.420366, 4.0169], [3.7068, 7.847114, 6.02535], [3.7068, 6.420366, 8.0338], [3.7068, 7.847114, 10.04225]]}}, {"cell": "grain with one Fe", "site": "in place of one Co, 12 neighbours at 2.49–2.50 Å and the next at 3.48, +2.9 µB", "energy_from_the_grain_eV": 0.0, "dft_version": "0.2.0", "k_mesh": [7, 7, 5], "energy_eV": -491980.5096316072, "stress_GPa": [[-0.2565, -0.0, -0.0], [-0.0, -0.2565, -0.0], [-0.0, -0.0, -0.946]], "total_site_moment_bohr_magnetons": 181.7, "start_made_by": "relaxation in the learned potential PET-OMat", "start_angstrom": {"symbols": ["Fe", "Co", "Co", "Co", "Co", "Co", "Co", "Co", "Co", "Co", "Co", "Co", "Co", "Co", "Co", "Co", "Co", "Co", "Co", "Co", "Co", "Co", "Co", "Co", "Co", "Co", "Co", "Co", "Co", "Co", "Co", "Co", "Co", "Co", "Co", "Co", "Co", "Co", "Co", "Co", "Co", "Co", "Co", "Co", "Co", "Co", "Co", "Co", "Co", "Co", "Co", "Co", "Co", "Co", "Co", "Co", "Co", "Co", "Co", "Co", "Co", "Co", "Co", "Co", "Co", "Co", "Co", "Co", "Co", "Co", "Co", "Co", "Co", "Co", "Co", "Co", "Co", "Co", "Co", "Co", "Co", "Co", "Co", "Co", "Co", "Co", "Co", "Co", "Co", "Co", "Co", "Co", "Co", "Co", "Co", "Co"], "cell": [[9.8848, 0.0, 0.0], [-4.9424, 8.560488, 0.0], [0.0, 0.0, 12.0507]], "positions": [[0.000944, 0.003896, 0.004883], [0.000944, 1.436379, 2.027184], [0.000944, 0.003896, 4.019822], [0.000944, 1.430229, 6.030233], [0.000944, 0.003896, 8.040644], [0.000944, 1.436379, 10.033282], [-1.239444, 2.15166, 0.004883], [-1.234461, 3.571772, 2.015059], [-1.236003, 2.144735, 4.024939], [-1.234435, 3.571382, 6.030233], [-1.236003, 2.144735, 8.035527], [-1.234461, 3.571772, 10.045408], [-2.468761, 4.285003, 0.004883], [-2.469287, 5.710554, 2.015059], [-2.470526, 4.283984, 4.022593], [-2.469612, 5.710771, 6.030233], [-2.470526, 4.283984, 8.037873], [-2.469287, 5.710554, 10.045408], [-3.701632, 6.416295, 0.004883], [-3.70089, 7.848143, 2.027184], [-3.705909, 6.422738, 4.024939], [-3.706216, 7.851218, 6.030233], [-3.705909, 6.422738, 8.035527], [-3.70089, 7.848143, 10.033282], [2.481156, 0.004222, 0.004883], [2.468858, 1.428747, 2.00899], [2.473438, 0.004705, 4.024939], [2.472646, 1.430934, 6.030233], [2.473438, 0.004705, 8.035527], [2.468858, 1.428747, 10.051476], [1.241332, 2.15166, 0.004883], [1.236349, 3.571772, 2.015059], [1.237891, 2.144735, 4.024939], [1.236324, 3.571382, 6.030233], [1.237891, 2.144735, 8.035527], [1.236349, 3.571772, 10.045408], [0.000944, 4.284839, 0.004883], [0.000944, 5.710888, 2.014184], [0.000944, 4.284071, 4.022139], [0.000944, 5.710888, 6.030233], [0.000944, 4.284071, 8.038328], [0.000944, 5.710888, 10.046282], [-1.23405, 6.423913, 0.004883], [-1.233882, 7.850339, 2.015059], [-1.234716, 6.424297, 4.022139], [-1.234233, 7.850511, 6.030233], [-1.234716, 6.424297, 8.038328], [-1.233882, 7.850339, 10.045408], [4.943344, 0.002171, 0.004883], [4.943344, 1.430142, 2.013239], [4.943344, 0.004209, 4.022593], [4.943344, 1.431056, 6.030233], [4.943344, 0.004209, 8.037873], [4.943344, 1.430142, 10.047227], [3.708606, 2.144516, 0.004883], [3.707309, 3.571018, 2.013239], [3.707389, 2.143813, 4.020251], [3.708101, 3.57056, 6.030233], [3.707389, 2.143813, 8.040215], [3.707309, 3.571018, 10.047227], [2.47065, 4.285003, 0.004883], [2.471176, 5.710554, 2.015059], [2.472414, 4.283984, 4.022593], [2.4715, 5.710771, 6.030233], [2.472414, 4.283984, 8.037873], [2.471176, 5.710554, 10.045408], [1.235939, 6.423913, 0.004883], [1.23577, 7.850339, 2.015059], [1.236604, 6.424297, 4.022139], [1.236121, 7.850511, 6.030233], [1.236604, 6.424297, 8.038328], [1.23577, 7.850339, 10.045408], [7.405532, 0.004222, 0.004883], [7.41783, 1.428747, 2.00899], [7.41325, 0.004705, 4.024939], [7.414043, 1.430934, 6.030233], [7.41325, 0.004705, 8.035527], [7.41783, 1.428747, 10.051476], [6.178082, 2.144516, 0.004883], [6.179379, 3.571018, 2.013239], [6.1793, 2.143813, 4.020251], [6.178587, 3.57056, 6.030233], [6.1793, 2.143813, 8.040215], [6.179379, 3.571018, 10.047227], [4.943344, 4.283145, 0.004883], [4.943344, 5.714682, 2.00899], [4.943344, 4.284551, 4.020251], [4.943344, 5.710309, 6.030233], [4.943344, 4.284551, 8.040215], [4.943344, 5.714682, 10.051476], [3.70352, 6.416295, 0.004883], [3.702778, 7.848143, 2.027184], [3.707797, 6.422738, 4.024939], [3.708104, 7.851218, 6.030233], [3.707797, 6.422738, 8.035527], [3.702778, 7.848143, 10.033282]]}, "relaxed_by_dft_angstrom": {"symbols": ["Fe", "Co", "Co", "Co", "Co", "Co", "Co", "Co", "Co", "Co", "Co", "Co", "Co", "Co", "Co", "Co", "Co", "Co", "Co", "Co", "Co", "Co", "Co", "Co", "Co", "Co", "Co", "Co", "Co", "Co", "Co", "Co", "Co", "Co", "Co", "Co", "Co", "Co", "Co", "Co", "Co", "Co", "Co", "Co", "Co", "Co", "Co", "Co", "Co", "Co", "Co", "Co", "Co", "Co", "Co", "Co", "Co", "Co", "Co", "Co", "Co", "Co", "Co", "Co", "Co", "Co", "Co", "Co", "Co", "Co", "Co", "Co", "Co", "Co", "Co", "Co", "Co", "Co", "Co", "Co", "Co", "Co", "Co", "Co", "Co", "Co", "Co", "Co", "Co", "Co", "Co", "Co", "Co", "Co", "Co", "Co"], "cell": [[9.8848, 0.0, 0.0], [-4.9424, 8.560488, 0.0], [0.0, 0.0, 12.0507]], "positions": [[0.000944, 0.003896, 0.004883], [0.000944, 1.439909, 2.050851], [0.000944, 0.003896, 4.024246], [0.000944, 1.432389, 6.030233], [0.000944, 0.003896, 8.03622], [0.000944, 1.439909, 10.009616], [-1.240841, 2.157504, 0.004883], [-1.234176, 3.57344, 2.015838], [-1.237244, 2.146895, 4.028032], [-1.234226, 3.573034, 6.030233], [-1.237244, 2.146895, 8.032434], [-1.234176, 3.57344, 10.044628], [-2.468786, 4.284989, 0.004883], [-2.467701, 5.709967, 2.015838], [-2.471078, 4.283666, 4.024236], [-2.468077, 5.710127, 6.030233], [-2.471078, 4.283666, 8.03623], [-2.467701, 5.709967, 10.044628], [-3.697269, 6.412162, 0.004883], [-3.697832, 7.846378, 2.050851], [-3.704659, 6.420583, 4.028032], [-3.704345, 7.850138, 6.030233], [-3.704659, 6.420583, 8.032434], [-3.697832, 7.846378, 10.009616], [2.486916, 0.00251, 0.004883], [2.466963, 1.427653, 2.005844], [2.475929, 0.004699, 4.028032], [2.473197, 1.431252, 6.030233], [2.475929, 0.004699, 8.032434], [2.466963, 1.427653, 10.054622], [1.24273, 2.157504, 0.004883], [1.236065, 3.57344, 2.015838], [1.239132, 2.146895, 4.028032], [1.236114, 3.573034, 6.030233], [1.239132, 2.146895, 8.032434], [1.236065, 3.57344, 10.044628], [0.000944, 4.289514, 0.004883], [0.000944, 5.710888, 2.018213], [0.000944, 4.284132, 4.023727], [0.000944, 5.710888, 6.030233], [0.000944, 4.284132, 8.036739], [0.000944, 5.710888, 10.042253], [-1.230002, 6.421575, 0.004883], [-1.23258, 7.849258, 2.015838], [-1.234663, 6.424266, 4.023727], [-1.232907, 7.849504, 6.030233], [-1.234663, 6.424266, 8.036739], [-1.23258, 7.849258, 10.044628], [4.943344, 0.002199, 0.004883], [4.943344, 1.430285, 2.015386], [4.943344, 0.004846, 4.024236], [4.943344, 1.431311, 6.030233], [4.943344, 0.004846, 8.03623], [4.943344, 1.430285, 10.04508], [3.711149, 2.145984, 0.004883], [3.707432, 3.570946, 2.015386], [3.707273, 2.143746, 4.0189], [3.708322, 3.570433, 6.030233], [3.707273, 2.143746, 8.041566], [3.707432, 3.570946, 10.04508], [2.470674, 4.284989, 0.004883], [2.469589, 5.709967, 2.015838], [2.472966, 4.283666, 4.024236], [2.469965, 5.710127, 6.030233], [2.472966, 4.283666, 8.03623], [2.469589, 5.709967, 10.044628], [1.23189, 6.421575, 0.004883], [1.234468, 7.849258, 2.015838], [1.236551, 6.424266, 4.023727], [1.234795, 7.849504, 6.030233], [1.236551, 6.424266, 8.036739], [1.234468, 7.849258, 10.044628], [7.399772, 0.00251, 0.004883], [7.419725, 1.427653, 2.005844], [7.410759, 0.004699, 4.028032], [7.413492, 1.431252, 6.030233], [7.410759, 0.004699, 8.032434], [7.419725, 1.427653, 10.054622], [6.175539, 2.145984, 0.004883], [6.179256, 3.570946, 2.015386], [6.179415, 2.143746, 4.0189], [6.178366, 3.570433, 6.030233], [6.179415, 2.143746, 8.041566], [6.179256, 3.570946, 10.04508], [4.943344, 4.280208, 0.004883], [4.943344, 5.716871, 2.005844], [4.943344, 4.284684, 4.0189], [4.943344, 5.709673, 6.030233], [4.943344, 4.284684, 8.041566], [4.943344, 5.716871, 10.054622], [3.699158, 6.412162, 0.004883], [3.69972, 7.846378, 2.050851], [3.706547, 6.420583, 4.028032], [3.706233, 7.850138, 6.030233], [3.706547, 6.420583, 8.032434], [3.69972, 7.846378, 10.009616]]}}, {"cell": "clean (11-22) twin boundary", "dft_version": "0.2.0", "k_mesh": [5, 5, 2], "energy_eV": -410519.5424346271, "stress_GPa": [[1.3604, -0.0, -0.0], [-0.0, 0.4799, -0.1752], [-0.0, -0.1752, 0.0908]], "total_site_moment_bohr_magnetons": 152.52, "start_made_by": "relaxation in the learned potential PET-OMat", "start_angstrom": {"symbols": ["Co", "Co", "Co", "Co", "Co", "Co", "Co", "Co", "Co", "Co", "Co", "Co", "Co", "Co", "Co", "Co", "Co", "Co", "Co", "Co", "Co", "Co", "Co", "Co", "Co", "Co", "Co", "Co", "Co", "Co", "Co", "Co", "Co", "Co", "Co", "Co", "Co", "Co", "Co", "Co", "Co", "Co", "Co", "Co", "Co", "Co", "Co", "Co", "Co", "Co", "Co", "Co", "Co", "Co", "Co", "Co", "Co", "Co", "Co", "Co", "Co", "Co", "Co", "Co", "Co", "Co", "Co", "Co", "Co", "Co", "Co", "Co", "Co", "Co", "Co", "Co", "Co", "Co", "Co", "Co"], "cell": [[4.280244, 4.716176, -0.0], [-4.280244, 4.716176, -0.0], [0.0, 0.786029, 21.322806]], "positions": [[0.723944, 2.575243, 16.57412], [1.429356, 4.933331, 16.57412], [-1.423323, 6.639956, 17.659697], [-0.703622, 8.998044, 17.659697], [-3.556902, 5.983425, 18.693677], [1.429957, 3.625337, 18.693677], [2.86173, 5.321001, 19.757704], [-0.70843, 7.679089, 19.757704], [0.722395, 4.665199, 20.803039], [-2.849339, 7.023287, 20.803039], [2.862517, 3.218918, 0.538792], [-0.709217, 5.577006, 0.538792], [0.721608, 2.563116, 1.584127], [-2.848552, 4.921204, 1.584127], [-1.41678, 6.616868, 2.648154], [3.570079, 4.25878, 2.648154], [0.716799, 1.244161, 3.682134], [1.4365, 3.602249, 3.682134], [-1.416178, 5.308874, 4.767712], [-0.710766, 7.666962, 4.767712], [3.580911, 5.60091, 15.579038], [-1.427612, 7.958998, 15.579038], [0.703545, 3.863299, 14.423604], [-2.830489, 6.221387, 14.423604], [-1.425213, 7.945922, 13.262714], [-0.701731, 5.587834, 13.262714], [0.724181, 2.568097, 12.275909], [1.429119, 4.926185, 12.275909], [-1.421159, 6.626844, 11.177672], [-0.705785, 8.984932, 11.177672], [0.718963, 1.257273, 10.164159], [1.434337, 3.615361, 10.164159], [-1.415941, 5.31602, 9.065922], [-0.711003, 7.674108, 9.065922], [0.714909, 4.65437, 8.079118], [1.438391, 2.296283, 8.079118], [2.843667, 4.020818, 6.918227], [-0.690367, 6.378906, 6.918227], [1.440789, 2.283207, 5.762793], [-3.567734, 4.641295, 5.762793], [0.723944, 7.291419, 16.57412], [-2.850888, 4.933331, 16.57412], [2.856921, 6.639956, 17.659697], [-0.703622, 4.281868, 17.659697], [0.723342, 5.983425, 18.693677], [1.429957, 8.341513, 18.693677], [-1.418514, 5.321001, 19.757704], [-0.70843, 2.962913, 19.757704], [0.722395, 9.381375, 20.803039], [1.430905, 7.023287, 20.803039], [-1.417727, 3.218918, 0.538792], [-0.709217, 0.86083, 0.538792], [0.721608, 7.279292, 1.584127], [1.431692, 4.921204, 1.584127], [-1.41678, 1.900692, 2.648154], [-0.710165, 4.25878, 2.648154], [0.716799, 5.960337, 3.682134], [-2.843743, 3.602249, 3.682134], [2.864065, 5.308874, 4.767712], [-0.710766, 2.950786, 4.767712], [-0.699333, 5.60091, 15.579038], [-1.427612, 3.242822, 15.579038], [0.703545, 8.579475, 14.423604], [1.449755, 6.221387, 14.423604], [-1.425213, 3.229747, 13.262714], [3.578513, 5.587834, 13.262714], [0.724181, 7.284273, 12.275909], [-2.851125, 4.926185, 12.275909], [2.859085, 6.626844, 11.177672], [-0.705785, 4.268756, 11.177672], [0.718963, 5.973449, 10.164159], [-2.845907, 3.615361, 10.164159], [2.864303, 5.31602, 9.065922], [-0.711003, 2.957932, 9.065922], [-3.565335, 4.65437, 8.079118], [1.438391, 7.012458, 8.079118], [-1.436577, 4.020818, 6.918227], [-0.690367, 1.66273, 6.918227], [1.440789, 6.999383, 5.762793], [0.71251, 4.641295, 5.762793]]}, "relaxed_by_dft_angstrom": {"symbols": ["Co", "Co", "Co", "Co", "Co", "Co", "Co", "Co", "Co", "Co", "Co", "Co", "Co", "Co", "Co", "Co", "Co", "Co", "Co", "Co", "Co", "Co", "Co", "Co", "Co", "Co", "Co", "Co", "Co", "Co", "Co", "Co", "Co", "Co", "Co", "Co", "Co", "Co", "Co", "Co", "Co", "Co", "Co", "Co", "Co", "Co", "Co", "Co", "Co", "Co", "Co", "Co", "Co", "Co", "Co", "Co", "Co", "Co", "Co", "Co", "Co", "Co", "Co", "Co", "Co", "Co", "Co", "Co", "Co", "Co", "Co", "Co", "Co", "Co", "Co", "Co", "Co", "Co", "Co", "Co"], "cell": [[4.280244, 4.716176, 0.0], [-4.280244, 4.716176, 0.0], [0.0, 0.786029, 21.322806]], "positions": [[0.732962, 2.529974, 16.562484], [1.420337, 4.888062, 16.562484], [-1.426936, 6.599823, 17.658093], [-0.700009, 8.957911, 17.658093], [-3.56011, 5.962594, 18.68955], [1.433165, 3.604506, 18.68955], [2.861705, 5.31477, 19.758347], [-0.708406, 7.672858, 19.758347], [0.724321, 4.660887, 20.80102], [-2.851266, 7.018975, 20.80102], [2.864443, 3.22323, 0.540811], [-0.711144, 5.581318, 0.540811], [0.721583, 2.569347, 1.583484], [-2.848528, 4.927435, 1.583484], [-1.419988, 6.637699, 2.652281], [3.573287, 4.279611, 2.652281], [0.713186, 1.284294, 3.683738], [1.440113, 3.642382, 3.683738], [-1.40716, 5.354143, 4.779347], [-0.719785, 7.712231, 4.779347], [3.563577, 5.572901, 15.574572], [-1.410278, 7.930989, 15.574572], [0.697778, 3.814383, 14.421093], [-2.824722, 6.172471, 14.421093], [-1.410593, 7.943969, 13.262418], [-0.716351, 5.585881, 13.262418], [0.733114, 2.537089, 12.284213], [1.420186, 4.895177, 12.284213], [-1.429402, 6.611504, 11.176826], [-0.697543, 8.969592, 11.176826], [0.71072, 1.272613, 10.165005], [1.442579, 3.630701, 10.165005], [-1.407008, 5.347028, 9.057618], [-0.719936, 7.705116, 9.057618], [0.729529, 4.656324, 8.079413], [1.423771, 2.298236, 8.079413], [2.8379, 4.069734, 6.920738], [-0.6846, 6.427822, 6.920738], [1.423455, 2.311216, 5.76726], [-3.5504, 4.669304, 5.76726], [0.732962, 7.24615, 16.562484], [-2.859907, 4.888062, 16.562484], [2.853308, 6.599823, 17.658093], [-0.700009, 4.241735, 17.658093], [0.720134, 5.962594, 18.68955], [1.433165, 8.320682, 18.68955], [-1.418539, 5.31477, 19.758347], [-0.708406, 2.956682, 19.758347], [0.724321, 9.377063, 20.80102], [1.428978, 7.018975, 20.80102], [-1.415801, 3.22323, 0.540811], [-0.711144, 0.865142, 0.540811], [0.721583, 7.285523, 1.583484], [1.431716, 4.927435, 1.583484], [-1.419988, 1.921523, 2.652281], [-0.706957, 4.279611, 2.652281], [0.713186, 6.00047, 3.683738], [-2.840131, 3.642382, 3.683738], [2.873084, 5.354143, 4.779347], [-0.719785, 2.996055, 4.779347], [-0.716667, 5.572901, 15.574572], [-1.410278, 3.214813, 15.574572], [0.697778, 8.530559, 14.421093], [1.455522, 6.172471, 14.421093], [-1.410593, 3.227793, 13.262418], [3.563893, 5.585881, 13.262418], [0.733114, 7.253265, 12.284213], [-2.860058, 4.895177, 12.284213], [2.850842, 6.611504, 11.176826], [-0.697543, 4.253416, 11.176826], [0.71072, 5.988789, 10.165005], [-2.837665, 3.630701, 10.165005], [2.873236, 5.347028, 9.057618], [-0.719936, 2.98894, 9.057618], [-3.550715, 4.656324, 8.079413], [1.423771, 7.014412, 8.079413], [-1.442344, 4.069734, 6.920738], [-0.6846, 1.711646, 6.920738], [1.423455, 7.027392, 5.76726], [0.729844, 4.669304, 5.76726]]}}, {"cell": "(11-22) twin boundary with one Fe", "site": "in place of one Co, 0.5 Å from site 1, with like sites only 2.31 Å apart, 10 neighbours at 2.38–2.57 Å and the next at 2.87, +2.9 µB", "energy_from_the_grain_eV": -0.314, "dft_version": "0.2.0", "k_mesh": [5, 5, 2], "energy_eV": -409874.0886734802, "stress_GPa": [[0.9288, 0.0218, -0.0081], [0.0218, 0.0927, 0.2557], [-0.0081, 0.2557, -1.5446]], "total_site_moment_bohr_magnetons": 154.36, "start_made_by": "relaxation in the learned potential PET-OMat", "start_angstrom": {"symbols": ["Co", "Co", "Co", "Co", "Co", "Co", "Co", "Co", "Co", "Co", "Co", "Co", "Co", "Co", "Co", "Co", "Co", "Co", "Co", "Co", "Co", "Co", "Co", "Co", "Co", "Co", "Co", "Co", "Co", "Co", "Co", "Co", "Co", "Co", "Co", "Co", "Co", "Co", "Co", "Co", "Co", "Co", "Co", "Co", "Co", "Co", "Co", "Co", "Co", "Co", "Co", "Co", "Co", "Co", "Co", "Co", "Co", "Co", "Co", "Co", "Co", "Co", "Co", "Co", "Co", "Co", "Co", "Co", "Co", "Co", "Co", "Co", "Co", "Co", "Co", "Fe", "Co", "Co", "Co", "Co"], "cell": [[4.280244, 4.716176, 0.0], [-4.280244, 4.716176, 0.0], [0.0, 0.786029, 21.322806]], "positions": [[0.73499, 2.535036, 16.569704], [1.422865, 4.893594, 16.568498], [-1.424484, 6.606298, 17.664201], [-0.696761, 8.965069, 17.662584], [-3.557112, 5.969709, 18.695117], [1.437095, 3.61237, 18.694092], [2.865634, 5.322797, 19.763367], [-0.703603, 7.681705, 19.761961], [0.728591, 4.669506, 20.80499], [-2.845955, 7.029216, 20.804202], [2.870126, 3.232719, 0.543958], [-0.705031, 5.591709, 0.543111], [0.728053, 2.580475, 1.58817], [-2.84203, 4.940248, 1.584788], [-1.413833, 6.650587, 2.654679], [3.580439, 4.292032, 2.653872], [0.72205, 1.297204, 3.688829], [1.449061, 3.658195, 3.688604], [-1.39942, 5.365734, 4.776642], [-0.710362, 7.723842, 4.783722], [3.566167, 5.579764, 15.581055], [-1.410091, 7.936346, 15.58175], [0.698365, 3.810574, 14.428925], [-2.825172, 6.169019, 14.429109], [-1.409938, 7.92838, 13.270424], [-0.718109, 5.571457, 13.27082], [0.732628, 2.523226, 12.293945], [1.420532, 4.882189, 12.295231], [-1.427851, 6.596803, 11.185918], [-0.697804, 8.956438, 11.188677], [0.710748, 1.260794, 10.175488], [1.442341, 3.616535, 10.175028], [-1.398579, 5.334645, 9.064289], [-0.728887, 7.699665, 9.07289], [0.719349, 4.6113, 8.091705], [1.433416, 2.2806, 8.087787], [2.847362, 4.075129, 6.93221], [-0.687131, 6.426917, 6.918286], [1.429026, 2.330659, 5.771903], [-3.535469, 4.678579, 5.778488], [0.735024, 7.251365, 16.56926], [-2.857365, 4.893584, 16.568537], [2.855695, 6.606263, 17.664073], [-0.696708, 4.248739, 17.66255], [0.723232, 5.969449, 18.695034], [1.43698, 8.328529, 18.693929], [-1.414774, 5.322843, 19.763179], [-0.703883, 2.96549, 19.761947], [0.729015, 9.386396, 20.804935], [1.43433, 7.028535, 20.803552], [-1.410608, 3.232651, 0.544471], [-0.704958, 0.876319, 0.543912], [0.727848, 7.296166, 1.584945], [1.439722, 4.938186, 1.583562], [-1.412865, 1.932986, 2.657944], [-0.69898, 4.29126, 2.651301], [0.718751, 6.00836, 3.676969], [-2.832974, 3.659445, 3.678412], [2.888459, 5.364428, 4.782356], [-0.703568, 3.016872, 4.7815], [-0.714342, 5.579878, 15.581347], [-1.410306, 3.219994, 15.581483], [0.698776, 8.527323, 14.428108], [1.45495, 6.168666, 14.42834], [-1.409467, 3.211928, 13.270036], [3.562008, 5.57273, 13.270309], [0.732139, 7.240553, 12.2939], [-2.860181, 4.881746, 12.291068], [2.848823, 6.59925, 11.180775], [-0.697181, 4.238885, 11.186989], [0.713133, 5.968433, 10.179828], [-2.836192, 3.626234, 10.181168], [2.87575, 5.323085, 9.069083], [-0.721763, 2.970363, 9.070621], [-3.546126, 4.661241, 8.088457], [1.402718, 6.99386, 8.058236], [-1.436656, 4.07757, 6.916922], [-0.670792, 1.720255, 6.912882], [1.437301, 7.044056, 5.73204], [0.746861, 4.701311, 5.782039]]}, "relaxed_by_dft_angstrom": {"symbols": ["Co", "Co", "Co", "Co", "Co", "Co", "Co", "Co", "Co", "Co", "Co", "Co", "Co", "Co", "Co", "Co", "Co", "Co", "Co", "Co", "Co", "Co", "Co", "Co", "Co", "Co", "Co", "Co", "Co", "Co", "Co", "Co", "Co", "Co", "Co", "Co", "Co", "Co", "Co", "Co", "Co", "Co", "Co", "Co", "Co", "Co", "Co", "Co", "Co", "Co", "Co", "Co", "Co", "Co", "Co", "Co", "Co", "Co", "Co", "Co", "Co", "Co", "Co", "Co", "Co", "Co", "Co", "Co", "Co", "Co", "Co", "Co", "Co", "Co", "Co", "Fe", "Co", "Co", "Co", "Co"], "cell": [[4.280244, 4.716176, 0.0], [-4.280244, 4.716176, 0.0], [0.0, 0.786029, 21.322806]], "positions": [[0.757785, 2.699591, 16.6078], [1.397249, 5.053722, 16.604828], [-1.407134, 6.775099, 17.67234], [-0.716556, 9.13354, 17.674215], [-3.557036, 6.138827, 18.713744], [1.435401, 3.775697, 18.70971], [2.86501, 5.491848, 19.773401], [-0.707381, 7.844263, 19.769806], [0.724278, 4.839385, 20.809166], [-2.845418, 7.195565, 20.808715], [2.863354, 3.407615, 0.543074], [-0.702929, 5.761236, 0.539399], [0.723034, 2.766841, 1.590899], [-2.844103, 5.123426, 1.588037], [-1.410289, 6.831107, 2.637159], [3.570035, 4.476701, 2.641529], [0.733607, 1.470522, 3.683832], [1.427019, 3.826443, 3.679652], [-1.390006, 5.527257, 4.746418], [-0.734854, 7.886146, 4.742203], [3.545955, 5.81456, 15.557115], [-1.387295, 8.180137, 15.562646], [0.740954, 3.697297, 14.424261], [-2.869467, 6.062598, 14.425662], [-1.353989, 7.548619, 13.307598], [-0.759621, 5.201291, 13.290821], [0.759368, 2.246263, 12.283228], [1.407801, 4.599514, 12.28956], [-1.395013, 6.289432, 11.204502], [-0.718418, 8.641642, 11.210968], [0.767034, 0.912393, 10.170316], [1.403554, 3.278323, 10.161996], [-1.347344, 4.996218, 9.095875], [-0.784992, 7.346558, 9.107451], [0.754202, 4.193813, 8.017716], [1.403757, 1.842996, 8.030538], [2.870548, 4.101579, 6.892739], [-0.712582, 6.474919, 6.880345], [1.390427, 2.56225, 5.783236], [-3.497495, 4.911128, 5.777328], [0.755449, 7.414947, 16.607121], [-2.881961, 5.05227, 16.603385], [2.873439, 6.77546, 17.672217], [-0.716103, 4.417498, 17.674437], [0.723062, 6.139334, 18.71429], [1.435272, 8.491724, 18.708798], [-1.415217, 5.491505, 19.77405], [-0.707566, 3.127915, 19.769717], [0.724163, 9.555393, 20.808814], [1.434986, 7.196262, 20.809631], [-1.416203, 3.408097, 0.543458], [-0.70303, 1.044419, 0.539453], [0.723506, 7.486542, 1.590918], [1.435197, 5.123223, 1.588216], [-1.410518, 2.112316, 2.638554], [-0.710439, 4.47474, 2.642132], [0.731151, 6.185666, 3.680171], [-2.851881, 3.825242, 3.681921], [2.887027, 5.529459, 4.755761], [-0.72708, 3.164291, 4.751137], [-0.736962, 5.815439, 15.55667], [-1.389091, 3.460768, 15.564085], [0.745599, 8.416531, 14.421778], [1.411924, 6.057424, 14.427421], [-1.354993, 2.831636, 13.305919], [3.517835, 5.205216, 13.289473], [0.761946, 6.961541, 12.28707], [-2.876361, 4.60105, 12.287295], [2.884061, 6.291383, 11.191789], [-0.728176, 3.926575, 11.208177], [0.755195, 5.614154, 10.187393], [-2.87929, 3.282329, 10.165877], [2.924959, 4.979035, 9.116661], [-0.737314, 2.640969, 9.106713], [-3.526573, 4.216278, 8.025821], [1.413836, 6.555169, 8.040244], [-1.392704, 4.091509, 6.881047], [-0.707239, 1.736776, 6.882982], [1.380592, 7.291906, 5.781151], [0.774095, 4.913942, 5.773443]]}}, {"cell": "(11-22) twin boundary with one Fe", "site": "in place of one Co, 0.1 Å from site 3, with like sites only 2.48 Å apart, 12 neighbours at 2.45–2.64 Å and the next at 3.32, +3.0 µB", "energy_from_the_grain_eV": -0.149, "dft_version": "0.2.0", "k_mesh": [5, 5, 2], "energy_eV": -409873.94623551756, "stress_GPa": [[0.7045, -0.1474, -0.0006], [-0.1474, 0.1906, 0.1206], [-0.0006, 0.1206, -0.3351]], "total_site_moment_bohr_magnetons": 153.53, "start_made_by": "relaxation in the learned potential PET-OMat", "start_angstrom": {"symbols": ["Co", "Co", "Co", "Co", "Co", "Co", "Co", "Co", "Co", "Co", "Co", "Co", "Co", "Co", "Co", "Co", "Co", "Co", "Co", "Co", "Co", "Co", "Co", "Co", "Co", "Co", "Co", "Co", "Co", "Co", "Co", "Co", "Co", "Co", "Co", "Co", "Co", "Co", "Co", "Co", "Co", "Co", "Co", "Co", "Co", "Co", "Co", "Co", "Co", "Co", "Co", "Co", "Co", "Co", "Co", "Co", "Co", "Co", "Co", "Co", "Co", "Co", "Co", "Fe", "Co", "Co", "Co", "Co", "Co", "Co", "Co", "Co", "Co", "Co", "Co", "Co", "Co", "Co", "Co", "Co"], "cell": [[4.280244, 4.716176, 0.0], [-4.280244, 4.716176, 0.0], [0.0, 0.786029, 21.322806]], "positions": [[0.739138, 2.530486, 16.572903], [1.426495, 4.881451, 16.579652], [-1.423416, 6.600181, 17.666563], [-0.695315, 8.957219, 17.668266], [-3.556716, 5.962952, 18.697821], [1.436224, 3.605338, 18.697873], [2.864612, 5.315797, 19.765684], [-0.704914, 7.673949, 19.765405], [0.727016, 4.661295, 20.808028], [-2.848043, 7.019742, 20.807982], [2.867426, 3.224058, 0.547128], [-0.708008, 5.582363, 0.546846], [0.724583, 2.569998, 1.589651], [-2.845186, 4.928255, 1.589188], [-1.416961, 6.638287, 2.65791], [3.576569, 4.280617, 2.657264], [0.716266, 1.284514, 3.6893], [1.443823, 3.643089, 3.688254], [-1.403857, 5.355329, 4.784395], [-0.716423, 7.713969, 4.783533], [3.582616, 5.57188, 15.586162], [-1.405025, 7.936244, 15.579846], [0.686193, 3.787743, 14.426194], [-2.816747, 6.170734, 14.425602], [-1.405224, 7.95723, 13.2678], [-0.726229, 5.591514, 13.264562], [0.739677, 2.544212, 12.283995], [1.426951, 4.894612, 12.277023], [-1.425999, 6.619453, 11.178286], [-0.692028, 8.975535, 11.176237], [0.714544, 1.280143, 10.167453], [1.445855, 3.638398, 10.165935], [-1.403323, 5.354626, 9.060556], [-0.716273, 7.713045, 9.060415], [0.732732, 4.663915, 8.082319], [1.426638, 2.30555, 8.082464], [2.840748, 4.073648, 6.924676], [-0.681064, 6.431573, 6.924021], [1.426938, 2.311385, 5.771136], [-3.547074, 4.668419, 5.771627], [0.731938, 7.247065, 16.570364], [-2.854153, 4.884167, 16.570726], [2.855426, 6.597123, 17.660743], [-0.69623, 4.241934, 17.666608], [0.722512, 5.96406, 18.697799], [1.437334, 8.321026, 18.698403], [-1.415516, 5.315562, 19.765502], [-0.70579, 2.956898, 19.763695], [0.727324, 9.377675, 20.807921], [1.432183, 7.019723, 20.807969], [-1.412721, 3.223541, 0.547078], [-0.707728, 0.866396, 0.546665], [0.724556, 7.286051, 1.589576], [1.435136, 4.928337, 1.588955], [-1.416956, 1.921919, 2.657945], [-0.703726, 4.280593, 2.657323], [0.71605, 6.000577, 3.688802], [-2.836563, 3.643252, 3.688177], [2.87673, 5.355068, 4.784235], [-0.716378, 2.998074, 4.783378], [-0.727428, 5.570577, 15.580929], [-1.404784, 3.216759, 15.585693], [0.707947, 8.541673, 14.426194], [1.470997, 6.132628, 14.426414], [-1.405892, 3.238006, 13.26096], [3.583814, 5.593568, 13.259554], [0.732262, 7.26024, 12.286642], [-2.85393, 4.896947, 12.285577], [2.852842, 6.616209, 11.184201], [-0.692797, 4.260534, 11.177794], [0.713977, 5.997444, 10.166741], [-2.833133, 3.637641, 10.165447], [2.876494, 5.35499, 9.060395], [-0.717378, 2.995873, 9.061856], [-3.547109, 4.664708, 8.082794], [1.426039, 7.022051, 8.081245], [-1.439345, 4.073104, 6.924859], [-0.680669, 1.715478, 6.924317], [1.42743, 7.027002, 5.770229], [0.733066, 4.669061, 5.771364]]}, "relaxed_by_dft_angstrom": {"symbols": ["Co", "Co", "Co", "Co", "Co", "Co", "Co", "Co", "Co", "Co", "Co", "Co", "Co", "Co", "Co", "Co", "Co", "Co", "Co", "Co", "Co", "Co", "Co", "Co", "Co", "Co", "Co", "Co", "Co", "Co", "Co", "Co", "Co", "Co", "Co", "Co", "Co", "Co", "Co", "Co", "Co", "Co", "Co", "Co", "Co", "Co", "Co", "Co", "Co", "Co", "Co", "Co", "Co", "Co", "Co", "Co", "Co", "Co", "Co", "Co", "Co", "Co", "Co", "Fe", "Co", "Co", "Co", "Co", "Co", "Co", "Co", "Co", "Co", "Co", "Co", "Co", "Co", "Co", "Co", "Co"], "cell": [[4.280244, 4.716176, 0.0], [-4.280244, 4.716176, 0.0], [0.0, 0.786029, 21.322806]], "positions": [[0.736332, 2.516551, 16.581814], [1.43419, 4.858667, 16.591144], [-1.423603, 6.583107, 17.671112], [-0.688717, 8.933091, 17.678164], [-3.560321, 5.960479, 18.703023], [1.441133, 3.600017, 18.706293], [2.862603, 5.314796, 19.773034], [-0.705391, 7.664336, 19.77266], [0.724714, 4.658315, 20.810702], [-2.847985, 7.013174, 20.810931], [2.864216, 3.228402, 0.549981], [-0.707345, 5.586233, 0.551222], [0.721887, 2.577015, 1.589909], [-2.845106, 4.933216, 1.588603], [-1.422011, 6.643866, 2.657208], [3.578247, 4.2845, 2.656105], [0.71212, 1.300271, 3.688956], [1.443875, 3.659104, 3.68918], [-1.4059, 5.371265, 4.784478], [-0.718163, 7.730027, 4.783844], [3.600664, 5.545614, 15.592191], [-1.402958, 7.92534, 15.584529], [0.682473, 3.726657, 14.430209], [-2.808427, 6.129619, 14.428101], [-1.403772, 7.991435, 13.269148], [-0.722248, 5.604272, 13.26053], [0.741362, 2.555266, 12.276645], [1.431499, 4.897282, 12.265935], [-1.427186, 6.620346, 11.172837], [-0.686635, 8.969608, 11.167035], [0.709503, 1.29409, 10.163027], [1.450297, 3.651214, 10.1568], [-1.403637, 5.36181, 9.050826], [-0.720637, 7.717615, 9.049657], [0.730946, 4.661436, 8.080826], [1.425032, 2.299709, 8.080376], [2.836603, 4.094522, 6.920373], [-0.68102, 6.452746, 6.919148], [1.425905, 2.327951, 5.765066], [-3.549471, 4.685705, 5.768572], [0.720731, 7.237111, 16.576833], [-2.850859, 4.870091, 16.578152], [2.847772, 6.576889, 17.664901], [-0.693218, 4.219338, 17.671312], [0.715772, 5.960574, 18.704626], [1.442221, 8.308802, 18.70236], [-1.416979, 5.311463, 19.772862], [-0.704847, 2.94778, 19.767877], [0.723837, 9.374662, 20.808907], [1.432926, 7.014103, 20.810589], [-1.415592, 3.227421, 0.549088], [-0.707159, 0.869336, 0.550832], [0.721791, 7.293867, 1.589667], [1.435183, 4.9341, 1.588951], [-1.42213, 1.927935, 2.657043], [-0.702364, 4.28431, 2.65584], [0.711917, 6.016838, 3.688566], [-2.836458, 3.658938, 3.689616], [2.875128, 5.371241, 4.783742], [-0.718301, 3.013665, 4.784117], [-0.724282, 5.539671, 15.586826], [-1.409515, 3.19253, 15.589814], [0.740047, 8.516515, 14.427795], [1.476589, 6.055004, 14.428016], [-1.408666, 3.257523, 13.261284], [3.602627, 5.610473, 13.256356], [0.7215, 7.27452, 12.281523], [-2.853093, 4.907195, 12.277812], [2.844836, 6.61358, 11.18099], [-0.689918, 4.256193, 11.173211], [0.705896, 6.011027, 10.160547], [-2.828166, 3.643949, 10.160846], [2.875082, 5.366048, 9.051546], [-0.718205, 3.000317, 9.0548], [-3.551405, 4.66222, 8.084644], [1.425175, 7.019405, 8.08046], [-1.443178, 4.093384, 6.921519], [-0.681085, 1.736248, 6.920384], [1.426295, 7.042908, 5.764934], [0.730074, 4.686435, 5.76564]]}}, {"cell": "(11-22) twin boundary with one Fe", "site": "in place of one Co, 0.0 Å from site 2, with like sites only 2.46 Å apart, 12 neighbours at 2.45–2.54 Å and the next at 3.42, +2.9 µB", "energy_from_the_grain_eV": -0.009, "dft_version": "0.2.0", "k_mesh": [5, 5, 2], "energy_eV": -409873.8065261201, "stress_GPa": [[1.0254, 0.0144, -0.0151], [0.0144, 0.0198, -0.012], [-0.0151, -0.012, -0.3552]], "total_site_moment_bohr_magnetons": 153.41, "start_made_by": "relaxation in the learned potential PET-OMat", "start_angstrom": {"symbols": ["Co", "Co", "Co", "Co", "Co", "Co", "Co", "Co", "Co", "Co", "Co", "Co", "Co", "Co", "Co", "Co", "Co", "Co", "Co", "Co", "Co", "Co", "Co", "Co", "Co", "Co", "Co", "Co", "Co", "Co", "Co", "Co", "Co", "Co", "Co", "Co", "Co", "Co", "Co", "Co", "Co", "Co", "Co", "Co", "Co", "Co", "Co", "Co", "Co", "Co", "Co", "Co", "Co", "Co", "Co", "Co", "Co", "Co", "Co", "Co", "Co", "Co", "Co", "Co", "Co", "Co", "Co", "Co", "Co", "Co", "Co", "Co", "Fe", "Co", "Co", "Co", "Co", "Co", "Co", "Co"], "cell": [[4.280244, 4.716176, 0.0], [-4.280244, 4.716176, 0.0], [0.0, 0.786029, 21.322806]], "positions": [[0.73594, 2.529386, 16.569632], [1.423959, 4.88808, 16.569254], [-1.423194, 6.597862, 17.664993], [-0.695896, 8.956821, 17.664428], [-3.55614, 5.960874, 18.695562], [1.437303, 3.603424, 18.694701], [2.865761, 5.313026, 19.763666], [-0.703978, 7.671658, 19.762871], [0.728764, 4.659064, 20.8058], [-2.846496, 7.017501, 20.80496], [2.869096, 3.221463, 0.544669], [-0.706113, 5.580108, 0.54359], [0.726516, 2.567367, 1.586632], [-2.843409, 4.92569, 1.585928], [-1.414982, 6.635229, 2.65416], [3.578652, 4.277888, 2.653988], [0.718539, 1.282065, 3.68574], [1.446019, 3.639479, 3.685618], [-1.400776, 5.352327, 4.780138], [-0.714946, 7.71079, 4.778379], [3.566342, 5.571235, 15.582339], [-1.407715, 7.928906, 15.584432], [0.701751, 3.816933, 14.428518], [-2.822592, 6.172946, 14.429997], [-1.408971, 7.945808, 13.274582], [-0.712891, 5.590901, 13.270161], [0.734701, 2.541336, 12.296185], [1.42515, 4.901676, 12.287169], [-1.428239, 6.620792, 11.183285], [-0.693603, 8.967237, 11.197652], [0.719735, 1.279223, 10.175565], [1.437504, 3.628604, 10.180281], [-1.404865, 5.35848, 9.065117], [-0.71644, 7.703977, 9.067422], [0.722175, 4.66174, 8.076736], [1.42382, 2.315397, 8.086935], [2.846221, 4.06989, 6.910978], [-0.680874, 6.433784, 6.922796], [1.430984, 2.304095, 5.768132], [-3.54876, 4.664945, 5.764696], [0.736353, 7.245204, 16.569605], [-2.855939, 4.887496, 16.569105], [2.857091, 6.597937, 17.665265], [-0.696349, 4.240585, 17.663716], [0.723677, 5.960951, 18.695578], [1.437427, 8.319402, 18.694803], [-1.41434, 5.312748, 19.763636], [-0.703677, 2.955514, 19.762957], [0.728506, 9.375205, 20.805568], [1.433809, 7.017646, 20.804949], [-1.411308, 3.221256, 0.544667], [-0.706135, 0.863957, 0.543981], [0.726403, 7.283122, 1.586823], [1.437153, 4.925914, 1.586231], [-1.414742, 1.919592, 2.654426], [-0.7013, 4.27844, 2.653054], [0.717876, 5.997219, 3.685987], [-2.834076, 3.64007, 3.685029], [2.877534, 5.35418, 4.779009], [-0.713868, 2.997346, 4.779059], [-0.713708, 5.571417, 15.581239], [-1.407206, 3.211899, 15.582392], [0.70028, 8.531937, 14.429137], [1.457506, 6.173625, 14.428617], [-1.407215, 3.233133, 13.271303], [3.56688, 5.591262, 13.271849], [0.736031, 7.257691, 12.294816], [-2.856715, 4.900176, 12.294525], [2.851063, 6.624855, 11.191685], [-0.696366, 4.261095, 11.185929], [0.707608, 5.99908, 10.175935], [-2.839088, 3.638651, 10.17024], [2.875981, 5.355744, 9.057628], [-0.719683, 3.011634, 9.061982], [-3.535619, 4.673463, 8.075759], [1.417206, 7.041718, 8.078126], [-1.439229, 4.07609, 6.92389], [-0.674619, 1.727864, 6.909188], [1.429854, 7.023705, 5.768514], [0.737939, 4.665448, 5.771134]]}, "relaxed_by_dft_angstrom": {"symbols": ["Co", "Co", "Co", "Co", "Co", "Co", "Co", "Co", "Co", "Co", "Co", "Co", "Co", "Co", "Co", "Co", "Co", "Co", "Co", "Co", "Co", "Co", "Co", "Co", "Co", "Co", "Co", "Co", "Co", "Co", "Co", "Co", "Co", "Co", "Co", "Co", "Co", "Co", "Co", "Co", "Co", "Co", "Co", "Co", "Co", "Co", "Co", "Co", "Co", "Co", "Co", "Co", "Co", "Co", "Co", "Co", "Co", "Co", "Co", "Co", "Co", "Co", "Co", "Co", "Co", "Co", "Co", "Co", "Co", "Co", "Co", "Co", "Fe", "Co", "Co", "Co", "Co", "Co", "Co", "Co"], "cell": [[4.280244, 4.716176, 0.0], [-4.280244, 4.716176, 0.0], [0.0, 0.786029, 21.322806]], "positions": [[0.737023, 2.517529, 16.57056], [1.424086, 4.876428, 16.570412], [-1.423769, 6.587521, 17.666041], [-0.694136, 8.946924, 17.665914], [-3.557692, 5.957472, 18.697422], [1.439883, 3.59961, 18.696927], [2.86501, 5.308766, 19.764918], [-0.702649, 7.667009, 19.764414], [0.727736, 4.656017, 20.804059], [-2.845484, 7.014333, 20.803803], [2.86795, 3.223181, 0.54316], [-0.70517, 5.582152, 0.542736], [0.725051, 2.570685, 1.582564], [-2.842471, 4.929247, 1.582047], [-1.41719, 6.640115, 2.651007], [3.581873, 4.28036, 2.649167], [0.718007, 1.29317, 3.68239], [1.448538, 3.649029, 3.680357], [-1.40124, 5.363471, 4.777437], [-0.716004, 7.722543, 4.778673], [3.567113, 5.559292, 15.586498], [-1.406392, 7.917138, 15.59179], [0.702452, 3.801853, 14.433268], [-2.818524, 6.155956, 14.438643], [-1.406632, 7.946687, 13.278695], [-0.710452, 5.588262, 13.270482], [0.738426, 2.540216, 12.305211], [1.425203, 4.89821, 12.290691], [-1.433663, 6.607578, 11.191474], [-0.693251, 8.94635, 11.210328], [0.716973, 1.2835, 10.180843], [1.435237, 3.62041, 10.189427], [-1.40448, 5.364513, 9.0643], [-0.723835, 7.698073, 9.07235], [0.726172, 4.66267, 8.075697], [1.418029, 2.315114, 8.093061], [2.851808, 4.090461, 6.907393], [-0.679537, 6.453395, 6.923245], [1.431963, 2.3139, 5.764209], [-3.549076, 4.674649, 5.761148], [0.737857, 7.233912, 16.570933], [-2.855746, 4.875771, 16.572086], [2.856572, 6.588117, 17.6652], [-0.694166, 4.230351, 17.665061], [0.722555, 5.957136, 18.697273], [1.439951, 8.315471, 18.697331], [-1.415155, 5.308563, 19.765042], [-0.70263, 2.950851, 19.764228], [0.727791, 9.372284, 20.804212], [1.434672, 7.014243, 20.803588], [-1.412519, 3.223364, 0.543043], [-0.70502, 0.865468, 0.54276], [0.725413, 7.286805, 1.582499], [1.438064, 4.928522, 1.581629], [-1.418095, 1.921872, 2.650505], [-0.69952, 4.280408, 2.647829], [0.715772, 6.005209, 3.680038], [-2.834213, 3.650094, 3.680933], [2.877883, 5.366439, 4.775712], [-0.714002, 3.007977, 4.772713], [-0.711955, 5.559947, 15.585793], [-1.406432, 3.201266, 15.588043], [0.700735, 8.517691, 14.434769], [1.46151, 6.157807, 14.43302], [-1.4062, 3.232228, 13.271788], [3.569483, 5.59019, 13.271293], [0.733649, 7.256292, 12.301744], [-2.856728, 4.894164, 12.301824], [2.850385, 6.623003, 11.198719], [-0.692934, 4.253199, 11.187329], [0.700272, 6.008173, 10.17243], [-2.839714, 3.639387, 10.17496], [2.871396, 5.362902, 9.056039], [-0.72387, 3.026559, 9.049306], [-3.538304, 4.677822, 8.074537], [1.413359, 7.068351, 8.066521], [-1.435805, 4.097964, 6.917639], [-0.675445, 1.755626, 6.895243], [1.429977, 7.030347, 5.755672], [0.737321, 4.672716, 5.762976]]}}, {"cell": "clean (10-13) twin boundary", "dft_version": "0.2.0", "k_mesh": [5, 4, 2], "energy_eV": -492624.10364061885, "stress_GPa": [[1.2645, -0.041, 0.0491], [-0.041, -0.2056, 0.6245], [0.0491, 0.6245, -1.3736]], "total_site_moment_bohr_magnetons": 182.85, "start_made_by": "relaxation in the learned potential PET-OMat", "start_angstrom": {"symbols": ["Co", "Co", "Co", "Co", "Co", "Co", "Co", "Co", "Co", "Co", "Co", "Co", "Co", "Co", "Co", "Co", "Co", "Co", "Co", "Co", "Co", "Co", "Co", "Co", "Co", "Co", "Co", "Co", "Co", "Co", "Co", "Co", "Co", "Co", "Co", "Co", "Co", "Co", "Co", "Co", "Co", "Co", "Co", "Co", "Co", "Co", "Co", "Co", "Co", "Co", "Co", "Co", "Co", "Co", "Co", "Co", "Co", "Co", "Co", "Co", "Co", "Co", "Co", "Co", "Co", "Co", "Co", "Co", "Co", "Co", "Co", "Co", "Co", "Co", "Co", "Co", "Co", "Co", "Co", "Co", "Co", "Co", "Co", "Co", "Co", "Co", "Co", "Co", "Co", "Co", "Co", "Co", "Co", "Co", "Co", "Co"], "cell": [[7.4136, -0.0, -0.0], [-1.2356, 7.573413, -0.0], [-1.215007, 3.408036, 18.323157]], "positions": [[-0.071308, 6.622977, 14.481164], [2.400143, 10.134631, 14.23582], [1.165683, 8.470798, 15.61734], [-0.070311, 4.372035, 15.399248], [2.402095, 10.296046, 16.721732], [1.16606, 6.199172, 16.549107], [-0.068477, 4.54036, 17.865821], [-0.068237, 8.03134, 17.679883], [2.383431, 2.960263, 0.669732], [2.383671, 6.451243, 0.483794], [1.149134, 4.792431, 1.800508], [-0.086902, 0.695556, 1.627882], [2.385504, 6.619567, 2.950367], [1.149511, 2.520805, 2.732275], [-0.084949, 0.856972, 4.113794], [2.386501, 4.368625, 3.86845], [3.635179, 8.303129, 13.210129], [1.162331, 4.779273, 13.293184], [-0.075213, 2.949952, 12.064503], [-0.074289, 6.498415, 12.054003], [1.15883, 4.775444, 10.830948], [1.159183, 8.288173, 10.879035], [2.392717, 6.615387, 9.615849], [1.15929, 2.550564, 9.904503], [1.155904, 8.441039, 8.445111], [-0.077523, 4.376215, 8.733765], [1.156011, 2.70343, 7.470579], [1.156364, 6.216159, 7.518666], [2.389483, 4.493188, 6.295611], [2.390407, 8.041651, 6.285111], [1.152863, 6.21233, 5.05643], [1.151215, 2.688474, 5.139485], [2.399892, 6.622977, 14.481164], [4.871343, 10.134631, 14.23582], [3.636883, 8.470798, 15.61734], [2.400889, 4.372035, 15.399248], [4.873295, 10.296046, 16.721732], [3.63726, 6.199172, 16.549107], [2.402723, 4.54036, 17.865821], [2.402963, 8.03134, 17.679883], [4.854631, 2.960263, 0.669732], [4.854871, 6.451243, 0.483794], [3.620334, 4.792431, 1.800508], [2.384298, 0.695556, 1.627882], [4.856704, 6.619567, 2.950367], [3.620711, 2.520805, 2.732275], [2.386251, 0.856972, 4.113794], [4.857701, 4.368625, 3.86845], [-1.307221, 8.303129, 13.210129], [3.633531, 4.779273, 13.293184], [2.395987, 2.949952, 12.064503], [2.396911, 6.498415, 12.054003], [3.63003, 4.775444, 10.830948], [3.630383, 8.288173, 10.879035], [4.863917, 6.615387, 9.615849], [3.63049, 2.550564, 9.904503], [3.627104, 8.441039, 8.445111], [2.393677, 4.376215, 8.733765], [3.627211, 2.70343, 7.470579], [3.627564, 6.216159, 7.518666], [4.860683, 4.493188, 6.295611], [4.861607, 8.041651, 6.285111], [3.624063, 6.21233, 5.05643], [3.622415, 2.688474, 5.139485], [4.871092, 6.622977, 14.481164], [-0.071057, 10.134631, 14.23582], [-1.305517, 8.470798, 15.61734], [4.872089, 4.372035, 15.399248], [-0.069105, 10.296046, 16.721732], [-1.30514, 6.199172, 16.549107], [4.873923, 4.54036, 17.865821], [4.874163, 8.03134, 17.679883], [-0.087769, 2.960263, 0.669732], [-0.087529, 6.451243, 0.483794], [6.091534, 4.792431, 1.800508], [4.855498, 0.695556, 1.627882], [-0.085696, 6.619567, 2.950367], [6.091911, 2.520805, 2.732275], [4.857451, 0.856972, 4.113794], [-0.084699, 4.368625, 3.86845], [1.163979, 8.303129, 13.210129], [6.104731, 4.779273, 13.293184], [4.867187, 2.949952, 12.064503], [4.868111, 6.498415, 12.054003], [6.10123, 4.775444, 10.830948], [-1.312017, 8.288173, 10.879035], [-0.078483, 6.615387, 9.615849], [6.10169, 2.550564, 9.904503], [-1.315296, 8.441039, 8.445111], [4.864877, 4.376215, 8.733765], [6.098411, 2.70343, 7.470579], [6.098764, 6.216159, 7.518666], [-0.081717, 4.493188, 6.295611], [-0.080793, 8.041651, 6.285111], [6.095263, 6.21233, 5.05643], [6.093615, 2.688474, 5.139485]]}, "relaxed_by_dft_angstrom": {"symbols": ["Co", "Co", "Co", "Co", "Co", "Co", "Co", "Co", "Co", "Co", "Co", "Co", "Co", "Co", "Co", "Co", "Co", "Co", "Co", "Co", "Co", "Co", "Co", "Co", "Co", "Co", "Co", "Co", "Co", "Co", "Co", "Co", "Co", "Co", "Co", "Co", "Co", "Co", "Co", "Co", "Co", "Co", "Co", "Co", "Co", "Co", "Co", "Co", "Co", "Co", "Co", "Co", "Co", "Co", "Co", "Co", "Co", "Co", "Co", "Co", "Co", "Co", "Co", "Co", "Co", "Co", "Co", "Co", "Co", "Co", "Co", "Co", "Co", "Co", "Co", "Co", "Co", "Co", "Co", "Co", "Co", "Co", "Co", "Co", "Co", "Co", "Co", "Co", "Co", "Co", "Co", "Co", "Co", "Co", "Co", "Co"], "cell": [[7.4136, 0.0, 0.0], [-1.2356, 7.573413, 0.0], [-1.215007, 3.408036, 18.323157]], "positions": [[-0.06932, 6.64885, 14.47396], [2.400984, 10.188951, 14.239893], [1.166637, 8.493924, 15.610114], [-0.069882, 4.396785, 15.414468], [2.402877, 10.306472, 16.720107], [1.166482, 6.215333, 16.553379], [-0.067511, 4.54457, 17.866509], [-0.068581, 8.035026, 17.674411], [2.383775, 2.956576, 0.675203], [2.382705, 6.447033, 0.483105], [1.148712, 4.776269, 1.796236], [-0.087683, 0.68513, 1.629508], [2.385076, 6.594818, 2.935146], [1.148557, 2.497679, 2.739501], [-0.08579, 0.802652, 4.109722], [2.384514, 4.342753, 3.875654], [3.637808, 8.35349, 13.205769], [1.164238, 4.825351, 13.292336], [-0.073833, 2.960245, 12.063854], [-0.073758, 6.544958, 12.053278], [1.159217, 4.806254, 10.841246], [1.15712, 8.32475, 10.874947], [2.392562, 6.612077, 9.636264], [1.158405, 2.586865, 9.895426], [1.156789, 8.404738, 8.454189], [-0.077368, 4.379525, 8.713351], [1.158074, 2.666853, 7.474667], [1.155977, 6.185349, 7.508368], [2.388952, 4.446644, 6.296336], [2.389027, 8.031358, 6.285761], [1.150956, 6.166251, 5.057279], [1.148586, 2.638112, 5.143846], [2.40188, 6.64885, 14.47396], [4.872184, 10.188951, 14.239893], [3.637837, 8.493924, 15.610114], [2.401318, 4.396785, 15.414468], [4.874077, 10.306472, 16.720107], [3.637682, 6.215333, 16.553379], [2.403689, 4.54457, 17.866509], [2.402619, 8.035026, 17.674411], [4.854975, 2.956576, 0.675203], [4.853905, 6.447033, 0.483105], [3.619912, 4.776269, 1.796236], [2.383517, 0.68513, 1.629508], [4.856276, 6.594818, 2.935146], [3.619757, 2.497679, 2.739501], [2.38541, 0.802652, 4.109722], [4.855714, 4.342753, 3.875654], [-1.304592, 8.35349, 13.205769], [3.635438, 4.825351, 13.292336], [2.397367, 2.960245, 12.063854], [2.397442, 6.544958, 12.053278], [3.630417, 4.806254, 10.841246], [3.62832, 8.32475, 10.874947], [4.863762, 6.612077, 9.636264], [3.629605, 2.586865, 9.895426], [3.627989, 8.404738, 8.454189], [2.393832, 4.379525, 8.713351], [3.629274, 2.666853, 7.474667], [3.627177, 6.185349, 7.508368], [4.860152, 4.446644, 6.296336], [4.860227, 8.031358, 6.285761], [3.622156, 6.166251, 5.057279], [3.619786, 2.638112, 5.143846], [4.87308, 6.64885, 14.47396], [-0.070216, 10.188951, 14.239893], [-1.304563, 8.493924, 15.610114], [4.872518, 4.396785, 15.414468], [-0.068323, 10.306472, 16.720107], [-1.304718, 6.215333, 16.553379], [4.874889, 4.54457, 17.866509], [4.873819, 8.035026, 17.674411], [-0.087425, 2.956576, 0.675203], [-0.088495, 6.447033, 0.483105], [6.091112, 4.776269, 1.796236], [4.854717, 0.68513, 1.629508], [-0.086124, 6.594818, 2.935146], [6.090957, 2.497679, 2.739501], [4.85661, 0.802652, 4.109722], [-0.086686, 4.342753, 3.875654], [1.166608, 8.35349, 13.205769], [6.106638, 4.825351, 13.292336], [4.868567, 2.960245, 12.063854], [4.868642, 6.544958, 12.053278], [6.101617, 4.806254, 10.841246], [-1.31408, 8.32475, 10.874947], [-0.078638, 6.612077, 9.636264], [6.100805, 2.586865, 9.895426], [-1.314411, 8.404738, 8.454189], [4.865032, 4.379525, 8.713351], [6.100474, 2.666853, 7.474667], [6.098377, 6.185349, 7.508368], [-0.082248, 4.446644, 6.296336], [-0.082173, 8.031358, 6.285761], [6.093356, 6.166251, 5.057279], [6.090986, 2.638112, 5.143846]]}}, {"cell": "(10-13) twin boundary with one Fe", "site": "in place of one Co, 0.0 Å from site 4, with like sites only 2.47 Å apart, 12 neighbours at 2.47–2.59 Å and the next at 3.45, +3.0 µB", "energy_from_the_grain_eV": -0.157, "dft_version": "0.2.0", "k_mesh": [5, 4, 2], "energy_eV": -491978.5145821557, "stress_GPa": [[1.1145, -0.0504, 0.002], [-0.0504, -0.3782, 0.6528], [0.002, 0.6528, -1.8611]], "total_site_moment_bohr_magnetons": 183.61, "start_made_by": "relaxation in the learned potential PET-OMat", "start_angstrom": {"symbols": ["Co", "Co", "Co", "Co", "Co", "Co", "Co", "Co", "Co", "Co", "Co", "Co", "Co", "Co", "Co", "Co", "Co", "Co", "Co", "Co", "Co", "Co", "Co", "Co", "Co", "Co", "Co", "Co", "Co", "Fe", "Co", "Co", "Co", "Co", "Co", "Co", "Co", "Co", "Co", "Co", "Co", "Co", "Co", "Co", "Co", "Co", "Co", "Co", "Co", "Co", "Co", "Co", "Co", "Co", "Co", "Co", "Co", "Co", "Co", "Co", "Co", "Co", "Co", "Co", "Co", "Co", "Co", "Co", "Co", "Co", "Co", "Co", "Co", "Co", "Co", "Co", "Co", "Co", "Co", "Co", "Co", "Co", "Co", "Co", "Co", "Co", "Co", "Co", "Co", "Co", "Co", "Co", "Co", "Co", "Co", "Co"], "cell": [[7.4136, 0.0, 0.0], [-1.2356, 7.573413, 0.0], [-1.215007, 3.408036, 18.323157]], "positions": [[-0.065063, 6.653693, 14.479636], [2.404568, 10.193115, 14.246084], [1.16885, 8.498874, 15.615655], [-0.06718, 4.40119, 15.419576], [2.404723, 10.311222, 16.724352], [1.169352, 6.219926, 16.557509], [-0.06616, 4.54919, 17.869622], [-0.066671, 8.039393, 17.678023], [2.384344, 2.961704, 0.677997], [2.383438, 6.451375, 0.486713], [1.14758, 4.781087, 1.798731], [-0.086841, 0.690062, 1.632355], [2.385022, 6.598511, 2.939972], [1.147193, 2.503116, 2.741219], [-0.086503, 0.802071, 4.113341], [2.38033, 4.346143, 3.874166], [3.643952, 8.357814, 13.212963], [1.166845, 4.829832, 13.298952], [-0.072282, 2.964618, 12.070727], [-0.072459, 6.548804, 12.0605], [1.159923, 4.810372, 10.849025], [1.152948, 8.329598, 10.885734], [2.392043, 6.615454, 9.641666], [1.156692, 2.591175, 9.902846], [1.156852, 8.412595, 8.474303], [-0.07515, 4.381424, 8.71622], [1.165352, 2.66242, 7.477583], [1.153276, 6.178773, 7.522247], [2.385742, 4.457091, 6.301145], [2.389711, 8.063946, 6.293014], [1.147367, 6.15959, 5.053151], [1.149194, 2.632873, 5.150061], [2.406204, 6.653571, 14.479647], [4.875589, 10.193339, 14.245123], [3.640147, 8.498609, 15.615371], [2.404035, 4.401313, 15.419333], [4.875863, 10.310981, 16.723914], [3.640901, 6.219703, 16.557762], [2.405339, 4.549599, 17.869292], [2.404575, 8.039453, 17.678025], [4.855922, 2.961909, 0.677991], [4.855182, 6.451442, 0.485443], [3.619645, 4.78105, 1.798122], [2.383962, 0.689345, 1.629151], [4.857011, 6.599725, 2.934582], [3.620694, 2.500261, 2.741495], [2.382348, 0.810282, 4.098812], [4.856112, 4.351222, 3.877337], [-1.298156, 8.357777, 13.211346], [3.638002, 4.829706, 13.298984], [2.398694, 2.965191, 12.07072], [2.398763, 6.548392, 12.059283], [3.631627, 4.810655, 10.849285], [3.624762, 8.329378, 10.885822], [4.863977, 6.616969, 9.646126], [3.629859, 2.588951, 9.902031], [3.630675, 8.412736, 8.473939], [2.392692, 4.382319, 8.724478], [3.632011, 2.689336, 7.487665], [3.629269, 6.178563, 7.522594], [4.863571, 4.448627, 6.300956], [4.868313, 8.025674, 6.290888], [3.623275, 6.159422, 5.053539], [3.614989, 2.660754, 5.138959], [4.877412, 6.654009, 14.479786], [-0.066638, 10.193395, 14.245475], [-1.302194, 8.498917, 15.61474], [4.875413, 4.401532, 15.418959], [-0.066439, 10.311071, 16.724531], [-1.301605, 6.220094, 16.557245], [4.877087, 4.549174, 17.869303], [4.875792, 8.039459, 17.677724], [-0.086873, 2.961308, 0.677563], [-0.088024, 6.451333, 0.485585], [6.091144, 4.779773, 1.79928], [4.855511, 0.689589, 1.62877], [-0.087426, 6.597884, 2.93543], [6.0925, 2.502391, 2.741596], [4.857484, 0.809993, 4.099603], [-0.087726, 4.345101, 3.882566], [1.173322, 8.357401, 13.213584], [6.109481, 4.82968, 13.298818], [4.870312, 2.965398, 12.070699], [4.87068, 6.548324, 12.060651], [6.103115, 4.809868, 10.847824], [-1.317366, 8.32945, 10.8813], [-0.079967, 6.614428, 9.645673], [6.101561, 2.59051, 9.903352], [-1.312497, 8.403454, 8.459672], [4.868304, 4.387757, 8.721526], [6.09924, 2.663105, 7.479904], [6.099403, 6.184734, 7.515635], [-0.084089, 4.444631, 6.300724], [-0.090037, 8.025686, 6.290077], [6.093405, 6.165779, 5.059774], [6.081627, 2.632449, 5.149806]]}, "relaxed_by_dft_angstrom": {"symbols": ["Co", "Co", "Co", "Co", "Co", "Co", "Co", "Co", "Co", "Co", "Co", "Co", "Co", "Co", "Co", "Co", "Co", "Co", "Co", "Co", "Co", "Co", "Co", "Co", "Co", "Co", "Co", "Co", "Co", "Fe", "Co", "Co", "Co", "Co", "Co", "Co", "Co", "Co", "Co", "Co", "Co", "Co", "Co", "Co", "Co", "Co", "Co", "Co", "Co", "Co", "Co", "Co", "Co", "Co", "Co", "Co", "Co", "Co", "Co", "Co", "Co", "Co", "Co", "Co", "Co", "Co", "Co", "Co", "Co", "Co", "Co", "Co", "Co", "Co", "Co", "Co", "Co", "Co", "Co", "Co", "Co", "Co", "Co", "Co", "Co", "Co", "Co", "Co", "Co", "Co", "Co", "Co", "Co", "Co", "Co", "Co"], "cell": [[7.4136, 0.0, 0.0], [-1.2356, 7.573413, 0.0], [-1.215007, 3.408036, 18.323157]], "positions": [[-0.065654, 6.646679, 14.480925], [2.404682, 10.188127, 14.248608], [1.168443, 8.495218, 15.614711], [-0.067489, 4.397662, 15.422626], [2.404577, 10.309908, 16.721995], [1.168359, 6.216815, 16.560128], [-0.066833, 4.548153, 17.867428], [-0.066986, 8.037978, 17.678543], [2.384127, 2.962886, 0.674516], [2.38319, 6.450494, 0.487656], [1.147961, 4.782708, 1.795456], [-0.087138, 0.690519, 1.634037], [2.385, 6.606571, 2.932789], [1.146343, 2.505424, 2.740937], [-0.087349, 0.803924, 4.108236], [2.380689, 4.349686, 3.871234], [3.644052, 8.349327, 13.22001], [1.167417, 4.820458, 13.296381], [-0.07161, 2.956494, 12.072121], [-0.072998, 6.541605, 12.063714], [1.160065, 4.801949, 10.852962], [1.150417, 8.323192, 10.887751], [2.393041, 6.619531, 9.645101], [1.155327, 2.589359, 9.902344], [1.16082, 8.42394, 8.49069], [-0.074596, 4.383648, 8.715642], [1.169718, 2.66686, 7.47832], [1.151212, 6.188951, 7.517375], [2.384347, 4.47032, 6.300163], [2.3902, 8.07059, 6.291745], [1.14435, 6.17045, 5.056321], [1.14971, 2.638996, 5.146938], [2.405673, 6.646526, 14.481258], [4.87631, 10.188076, 14.247082], [3.639779, 8.494992, 15.614944], [2.403395, 4.397521, 15.422651], [4.875911, 10.309575, 16.720232], [3.640374, 6.216388, 16.560321], [2.405099, 4.550654, 17.864618], [2.404234, 8.038423, 17.677899], [4.85534, 2.962804, 0.674542], [4.855253, 6.450158, 0.486285], [3.619244, 4.783535, 1.796027], [2.381996, 0.688828, 1.628582], [4.858787, 6.601518, 2.929251], [3.6206, 2.501564, 2.743266], [2.381002, 0.822021, 4.083106], [4.855275, 4.356431, 3.875756], [-1.297937, 8.35017, 13.214043], [3.638682, 4.82061, 13.297513], [2.3998, 2.958, 12.073398], [2.398824, 6.54064, 12.062066], [3.631033, 4.803303, 10.853127], [3.625697, 8.324094, 10.889249], [4.865197, 6.615325, 9.648625], [3.628436, 2.587786, 9.902341], [3.630824, 8.425078, 8.491169], [2.393006, 4.385532, 8.726005], [3.631867, 2.698578, 7.494878], [3.631519, 6.18664, 7.518108], [4.866489, 4.45472, 6.299362], [4.873155, 8.034041, 6.291306], [3.62475, 6.167283, 5.056366], [3.61237, 2.673143, 5.131765], [4.877205, 6.646558, 14.480908], [-0.067115, 10.188227, 14.247167], [-1.302506, 8.49419, 15.613915], [4.874921, 4.397528, 15.422963], [-0.066343, 10.309648, 16.721666], [-1.302374, 6.217471, 16.558863], [4.87718, 4.548017, 17.867763], [4.875731, 8.037842, 17.678406], [-0.086809, 2.961807, 0.674301], [-0.088225, 6.451466, 0.484133], [6.091827, 4.781655, 1.795512], [4.856561, 0.689043, 1.628156], [-0.089177, 6.597556, 2.930225], [6.093255, 2.504991, 2.741687], [4.856781, 0.821706, 4.082998], [-0.087486, 4.349545, 3.881027], [1.173923, 8.3495, 13.219278], [6.11008, 4.820126, 13.296235], [4.870521, 2.958036, 12.073388], [4.870814, 6.540573, 12.063301], [6.10286, 4.802375, 10.852463], [-1.31803, 8.32312, 10.880177], [-0.080249, 6.610425, 9.647559], [6.100416, 2.588784, 9.901945], [-1.310304, 8.403202, 8.462689], [4.867261, 4.391597, 8.721356], [6.102131, 2.665643, 7.480382], [6.100567, 6.189122, 7.512769], [-0.083908, 4.446022, 6.298484], [-0.095208, 8.034252, 6.290153], [6.093453, 6.171447, 5.061227], [6.081622, 2.63713, 5.146633]]}}, {"cell": "(10-13) twin boundary with one Fe", "site": "in place of one Co, 0.0 Å from site 1, with like sites only 2.33 Å apart, 11 neighbours at 2.36–2.53 Å and the next at 3.36, +2.9 µB", "energy_from_the_grain_eV": -0.136, "dft_version": "0.2.0", "k_mesh": [5, 4, 2], "energy_eV": -491978.4955792869, "stress_GPa": [[1.166, -0.0489, 0.0125], [-0.0489, -0.6188, 0.7028], [0.0125, 0.7028, -1.6622]], "total_site_moment_bohr_magnetons": 183.63, "start_made_by": "relaxation in the learned potential PET-OMat", "start_angstrom": {"symbols": ["Co", "Co", "Co", "Co", "Co", "Co", "Co", "Co", "Co", "Co", "Co", "Co", "Co", "Co", "Co", "Co", "Co", "Co", "Co", "Co", "Co", "Co", "Co", "Co", "Co", "Co", "Co", "Co", "Co", "Co", "Co", "Co", "Co", "Co", "Co", "Co", "Co", "Co", "Co", "Co", "Co", "Co", "Co", "Co", "Co", "Co", "Co", "Co", "Co", "Co", "Co", "Co", "Co", "Co", "Co", "Co", "Co", "Co", "Co", "Co", "Co", "Co", "Co", "Fe", "Co", "Co", "Co", "Co", "Co", "Co", "Co", "Co", "Co", "Co", "Co", "Co", "Co", "Co", "Co", "Co", "Co", "Co", "Co", "Co", "Co", "Co", "Co", "Co", "Co", "Co", "Co", "Co", "Co", "Co", "Co", "Co"], "cell": [[7.4136, 0.0, 0.0], [-1.2356, 7.573413, 0.0], [-1.215007, 3.408036, 18.323157]], "positions": [[-0.065818, 6.654858, 14.478482], [2.403881, 10.193912, 14.24529], [1.168646, 8.499554, 15.614374], [-0.067677, 4.402217, 15.418817], [2.404382, 10.312285, 16.723631], [1.168953, 6.220893, 16.556991], [-0.066108, 4.550718, 17.869323], [-0.066897, 8.040336, 17.677031], [2.385004, 2.96249, 0.6773], [2.384307, 6.452128, 0.48551], [1.148647, 4.782241, 1.796219], [-0.087134, 0.692174, 1.630744], [2.384236, 6.600222, 2.936826], [1.152761, 2.50332, 2.742834], [-0.086582, 0.804462, 4.108087], [2.382029, 4.356178, 3.873905], [3.643036, 8.358268, 13.211905], [1.166208, 4.83052, 13.298036], [-0.072656, 2.964083, 12.067685], [-0.072515, 6.549477, 12.058119], [1.158998, 4.809903, 10.847201], [1.153247, 8.327945, 10.881068], [2.392939, 6.617119, 9.64521], [1.159067, 2.590256, 9.897141], [1.15777, 8.402853, 8.459019], [-0.076831, 4.376422, 8.714032], [1.16953, 2.667853, 7.468806], [1.1531, 6.182206, 7.517461], [2.382798, 4.45509, 6.310612], [2.390177, 8.001217, 6.308938], [1.150706, 6.165117, 5.061608], [1.125887, 2.6463, 5.138925], [2.405359, 6.654578, 14.479328], [4.875421, 10.193941, 14.244802], [3.639634, 8.499451, 15.614918], [2.403342, 4.402236, 15.418761], [4.875478, 10.311886, 16.723895], [3.64022, 6.220752, 16.557353], [2.405118, 4.550015, 17.869358], [2.404168, 8.041033, 17.677857], [4.85469, 2.962397, 0.677526], [4.854001, 6.452687, 0.485685], [3.619717, 4.777594, 1.803871], [2.385257, 0.6909, 1.630621], [4.856322, 6.599342, 2.936058], [3.620275, 2.503324, 2.7445], [2.37367, 0.793743, 4.106691], [4.856917, 4.356685, 3.87433], [-1.299424, 8.358601, 13.209426], [3.637952, 4.830466, 13.298998], [2.397338, 2.965829, 12.071233], [2.398422, 6.549159, 12.059966], [3.63209, 4.813283, 10.850115], [3.627435, 8.328942, 10.883262], [4.864892, 6.618278, 9.643964], [3.630095, 2.591363, 9.916217], [3.629296, 8.402872, 8.459343], [2.393175, 4.38731, 8.725669], [3.632151, 2.678114, 7.524965], [3.630867, 6.18116, 7.518912], [4.867612, 4.454763, 6.308879], [4.854156, 8.038922, 6.28439], [3.621788, 6.15741, 5.061572], [3.616223, 2.601041, 5.182494], [4.876792, 6.654833, 14.479216], [-0.067628, 10.193928, 14.244651], [-1.302664, 8.49974, 15.613714], [4.875054, 4.402371, 15.418912], [-0.066823, 10.31183, 16.723834], [-1.302177, 6.22096, 16.557297], [4.876382, 4.55022, 17.86969], [4.875382, 8.040351, 17.677355], [-0.086856, 2.962774, 0.679517], [-0.087827, 6.453669, 0.485247], [6.090841, 4.782435, 1.796248], [4.854623, 0.690337, 1.631455], [-0.085792, 6.599823, 2.935548], [6.087254, 2.503507, 2.743349], [4.866832, 0.790956, 4.108234], [-0.088276, 4.35573, 3.873269], [1.171935, 8.358478, 13.210707], [6.109447, 4.830493, 13.297985], [4.870921, 2.965836, 12.071397], [4.871205, 6.549537, 12.059548], [6.103799, 4.809855, 10.847183], [-1.314898, 8.329605, 10.8781], [-0.079823, 6.612745, 9.640791], [6.100542, 2.5895, 9.897163], [-1.312956, 8.411232, 8.456406], [4.869948, 4.387848, 8.724673], [6.094141, 2.666913, 7.468842], [6.09889, 6.1929, 7.511133], [-0.083805, 4.452229, 6.297997], [-0.07659, 8.041184, 6.284222], [6.093645, 6.173041, 5.061783], [6.105483, 2.645428, 5.138724]]}, "relaxed_by_dft_angstrom": {"symbols": ["Co", "Co", "Co", "Co", "Co", "Co", "Co", "Co", "Co", "Co", "Co", "Co", "Co", "Co", "Co", "Co", "Co", "Co", "Co", "Co", "Co", "Co", "Co", "Co", "Co", "Co", "Co", "Co", "Co", "Co", "Co", "Co", "Co", "Co", "Co", "Co", "Co", "Co", "Co", "Co", "Co", "Co", "Co", "Co", "Co", "Co", "Co", "Co", "Co", "Co", "Co", "Co", "Co", "Co", "Co", "Co", "Co", "Co", "Co", "Co", "Co", "Co", "Co", "Fe", "Co", "Co", "Co", "Co", "Co", "Co", "Co", "Co", "Co", "Co", "Co", "Co", "Co", "Co", "Co", "Co", "Co", "Co", "Co", "Co", "Co", "Co", "Co", "Co", "Co", "Co", "Co", "Co", "Co", "Co", "Co", "Co"], "cell": [[7.4136, 0.0, 0.0], [-1.2356, 7.573413, 0.0], [-1.215007, 3.408036, 18.323157]], "positions": [[-0.066527, 6.647796, 14.479609], [2.403883, 10.188965, 14.245161], [1.168348, 8.495257, 15.613572], [-0.068002, 4.398987, 15.422603], [2.404614, 10.310954, 16.721284], [1.168563, 6.219414, 16.558451], [-0.066283, 4.551752, 17.86869], [-0.067872, 8.042581, 17.675354], [2.384426, 2.963165, 0.676372], [2.383763, 6.454917, 0.483695], [1.148129, 4.785247, 1.795365], [-0.087751, 0.69799, 1.63355], [2.383699, 6.598862, 2.938858], [1.15463, 2.509308, 2.74819], [-0.087027, 0.808083, 4.104601], [2.38212, 4.372853, 3.866062], [3.642807, 8.349873, 13.214197], [1.166665, 4.821397, 13.29555], [-0.072284, 2.954904, 12.06737], [-0.072836, 6.54285, 12.060329], [1.159096, 4.800287, 10.852906], [1.151504, 8.319893, 10.879085], [2.393111, 6.612068, 9.645372], [1.15798, 2.587958, 9.898962], [1.158607, 8.401519, 8.460079], [-0.077714, 4.378155, 8.715138], [1.168261, 2.671276, 7.470822], [1.153716, 6.184983, 7.515913], [2.377863, 4.456937, 6.310269], [2.391556, 7.998667, 6.318433], [1.150863, 6.176438, 5.064378], [1.115086, 2.657796, 5.138251], [2.405078, 6.64788, 14.47931], [4.875198, 10.189184, 14.24582], [3.639552, 8.495182, 15.613611], [2.403101, 4.399665, 15.420667], [4.875453, 10.310661, 16.722231], [3.639498, 6.219354, 16.557628], [2.404936, 4.549603, 17.869524], [2.404448, 8.042679, 17.675338], [4.855786, 2.962802, 0.675856], [4.854644, 6.456487, 0.485106], [3.619671, 4.779681, 1.801029], [2.386371, 0.693293, 1.633653], [4.856839, 6.601371, 2.939239], [3.621158, 2.516338, 2.728975], [2.369137, 0.796972, 4.105384], [4.85661, 4.376411, 3.866245], [-1.299054, 8.350389, 13.211785], [3.638305, 4.820324, 13.297441], [2.398193, 2.956784, 12.071369], [2.398234, 6.542488, 12.060185], [3.631836, 4.802275, 10.851936], [3.626392, 8.3202, 10.880135], [4.865542, 6.614434, 9.647009], [3.628731, 2.585413, 9.916485], [3.631878, 8.402259, 8.460946], [2.395331, 4.387968, 8.725996], [3.634319, 2.678455, 7.530139], [3.632093, 6.182055, 7.51914], [4.873629, 4.4559, 6.307519], [4.852036, 8.051316, 6.280233], [3.619709, 6.167784, 5.066914], [3.614459, 2.600212, 5.171893], [4.876789, 6.6483, 14.480088], [-0.067293, 10.189248, 14.245666], [-1.302891, 8.496745, 15.611084], [4.874502, 4.40007, 15.420526], [-0.066477, 10.310524, 16.722521], [-1.302817, 6.219599, 16.55991], [4.876604, 4.550835, 17.869874], [4.875756, 8.042929, 17.675107], [-0.087014, 2.964748, 0.680546], [-0.088308, 6.45662, 0.486938], [6.092143, 4.784132, 1.794359], [4.853452, 0.694344, 1.630681], [-0.084742, 6.60783, 2.930294], [6.084975, 2.509019, 2.748348], [4.870069, 0.793189, 4.106747], [-0.088951, 4.370567, 3.873712], [1.172247, 8.349659, 13.21373], [6.109982, 4.821567, 13.29577], [4.871673, 2.957333, 12.071735], [4.87113, 6.54278, 12.061547], [6.103151, 4.800512, 10.853179], [-1.315778, 8.323318, 10.874954], [-0.079787, 6.606876, 9.643113], [6.098836, 2.58685, 9.898475], [-1.311113, 8.409782, 8.458726], [4.868164, 4.389869, 8.724516], [6.100309, 2.669712, 7.469731], [6.097864, 6.198826, 7.506144], [-0.083636, 4.46067, 6.29994], [-0.07429, 8.054073, 6.281103], [6.094317, 6.187549, 5.066777], [6.113775, 2.655957, 5.137223]]}}, {"cell": "(10-13) twin boundary with one Fe", "site": "in place of one Co, 0.0 Å from site 2, with like sites only 2.47 Å apart, 12 neighbours at 2.43–2.62 Å and the next at 3.42, +2.9 µB", "energy_from_the_grain_eV": -0.105, "dft_version": "0.2.0", "k_mesh": [5, 4, 2], "energy_eV": -491978.4637043207, "stress_GPa": [[1.1021, -0.0545, 0.0189], [-0.0545, -0.5835, 0.5462], [0.0189, 0.5462, -1.8111]], "total_site_moment_bohr_magnetons": 183.69, "start_made_by": "relaxation in the learned potential PET-OMat", "start_angstrom": {"symbols": ["Co", "Co", "Co", "Co", "Co", "Co", "Co", "Co", "Co", "Co", "Co", "Co", "Co", "Co", "Co", "Co", "Co", "Co", "Co", "Co", "Co", "Co", "Co", "Co", "Co", "Co", "Co", "Co", "Co", "Co", "Co", "Co", "Co", "Co", "Co", "Co", "Co", "Co", "Co", "Co", "Co", "Co", "Co", "Co", "Co", "Co", "Co", "Co", "Co", "Co", "Co", "Co", "Co", "Co", "Co", "Co", "Fe", "Co", "Co", "Co", "Co", "Co", "Co", "Co", "Co", "Co", "Co", "Co", "Co", "Co", "Co", "Co", "Co", "Co", "Co", "Co", "Co", "Co", "Co", "Co", "Co", "Co", "Co", "Co", "Co", "Co", "Co", "Co", "Co", "Co", "Co", "Co", "Co", "Co", "Co", "Co"], "cell": [[7.4136, 0.0, 0.0], [-1.2356, 7.573413, 0.0], [-1.215007, 3.408036, 18.323157]], "positions": [[-0.065426, 6.656664, 14.479536], [2.403844, 10.194994, 14.24848], [1.168748, 8.499851, 15.615101], [-0.067301, 4.40288, 15.420455], [2.404339, 10.311506, 16.726087], [1.168871, 6.220235, 16.558596], [-0.065841, 4.548582, 17.870888], [-0.066748, 8.039179, 17.678525], [2.384264, 2.960071, 0.679098], [2.383411, 6.450126, 0.487161], [1.148486, 4.778539, 1.799937], [-0.086862, 0.687457, 1.632172], [2.384985, 6.595794, 2.937952], [1.149102, 2.499887, 2.742781], [-0.085892, 0.802149, 4.110234], [2.383954, 4.34301, 3.878061], [3.643435, 8.358797, 13.219738], [1.166269, 4.833094, 13.299784], [-0.072384, 2.967652, 12.073232], [-0.071817, 6.553849, 12.058794], [1.161044, 4.813266, 10.84884], [1.157299, 8.330391, 10.875596], [2.387134, 6.610876, 9.648443], [1.158073, 2.594441, 9.902344], [1.146592, 8.407919, 8.457309], [-0.07492, 4.386989, 8.721162], [1.159455, 2.67302, 7.480109], [1.160317, 6.192248, 7.513475], [2.387634, 4.443842, 6.297306], [2.382309, 8.030806, 6.269233], [1.149745, 6.163645, 5.058176], [1.144904, 2.637522, 5.148247], [2.404946, 6.655173, 14.482162], [4.875633, 10.195758, 14.247416], [3.640005, 8.500118, 15.618168], [2.403403, 4.402316, 15.420984], [4.876002, 10.311355, 16.725635], [3.640356, 6.220006, 16.559183], [2.40514, 4.548688, 17.871134], [2.403874, 8.038765, 17.679036], [4.85572, 2.960291, 0.679259], [4.855063, 6.449866, 0.48691], [3.619685, 4.779028, 1.799454], [2.38439, 0.687456, 1.632146], [4.856264, 6.595876, 2.937584], [3.619961, 2.4999, 2.741197], [2.383975, 0.802529, 4.110114], [4.854645, 4.343488, 3.876521], [-1.29901, 8.360729, 13.209599], [3.637666, 4.832241, 13.301814], [2.398275, 2.968127, 12.073563], [2.399636, 6.551618, 12.063013], [3.631483, 4.816396, 10.850737], [3.626018, 8.340061, 10.898369], [4.868697, 6.607618, 9.647256], [3.626022, 2.602404, 9.913882], [3.629313, 8.398125, 8.46293], [2.394179, 4.383593, 8.720975], [3.62409, 2.67699, 7.476939], [3.627921, 6.167547, 7.505025], [4.861668, 4.442044, 6.294989], [4.865728, 8.031709, 6.270278], [3.622033, 6.168236, 5.06276], [3.617551, 2.635764, 5.146739], [4.877622, 6.655461, 14.482511], [-0.067131, 10.195081, 14.246531], [-1.302538, 8.500079, 15.61479], [4.875152, 4.402422, 15.421072], [-0.06674, 10.311152, 16.72537], [-1.301573, 6.220321, 16.558694], [4.876681, 4.548659, 17.87108], [4.87619, 8.038612, 17.679189], [-0.086441, 2.960006, 0.679231], [-0.087464, 6.45032, 0.486954], [6.091484, 4.778778, 1.799733], [4.855769, 0.687334, 1.631897], [-0.086054, 6.595648, 2.937131], [6.091691, 2.50042, 2.741933], [4.856071, 0.803639, 4.107487], [-0.087626, 4.342734, 3.879457], [1.17247, 8.36096, 13.209943], [6.109845, 4.833633, 13.300255], [4.869747, 2.970016, 12.072653], [4.868787, 6.55225, 12.063612], [6.101185, 4.817686, 10.849485], [-1.320426, 8.329692, 10.874811], [-0.07856, 6.616885, 9.640734], [6.105074, 2.602719, 9.913386], [-1.302695, 8.406621, 8.457326], [4.866143, 4.375152, 8.716389], [6.110618, 2.676808, 7.478361], [6.094516, 6.190498, 7.51337], [-0.0836, 4.449431, 6.302486], [-0.082515, 8.034616, 6.28581], [6.093634, 6.164083, 5.058171], [6.088075, 2.636171, 5.147804]]}, "relaxed_by_dft_angstrom": {"symbols": ["Co", "Co", "Co", "Co", "Co", "Co", "Co", "Co", "Co", "Co", "Co", "Co", "Co", "Co", "Co", "Co", "Co", "Co", "Co", "Co", "Co", "Co", "Co", "Co", "Co", "Co", "Co", "Co", "Co", "Co", "Co", "Co", "Co", "Co", "Co", "Co", "Co", "Co", "Co", "Co", "Co", "Co", "Co", "Co", "Co", "Co", "Co", "Co", "Co", "Co", "Co", "Co", "Co", "Co", "Co", "Co", "Fe", "Co", "Co", "Co", "Co", "Co", "Co", "Co", "Co", "Co", "Co", "Co", "Co", "Co", "Co", "Co", "Co", "Co", "Co", "Co", "Co", "Co", "Co", "Co", "Co", "Co", "Co", "Co", "Co", "Co", "Co", "Co", "Co", "Co", "Co", "Co", "Co", "Co", "Co", "Co"], "cell": [[7.4136, 0.0, 0.0], [-1.2356, 7.573413, 0.0], [-1.215007, 3.408036, 18.323157]], "positions": [[-0.065734, 6.652265, 14.480662], [2.403624, 10.191871, 14.252472], [1.168344, 8.49671, 15.613584], [-0.067154, 4.40145, 15.423828], [2.404285, 10.310784, 16.724679], [1.167763, 6.21901, 16.56086], [-0.065835, 4.547883, 17.870672], [-0.066949, 8.038798, 17.678975], [2.384235, 2.96039, 0.678418], [2.382928, 6.450769, 0.487128], [1.148546, 4.779258, 1.799052], [-0.08648, 0.688608, 1.633972], [2.384668, 6.599331, 2.933675], [1.149387, 2.504313, 2.742147], [-0.086695, 0.805038, 4.107814], [2.384136, 4.350028, 3.875276], [3.643467, 8.351625, 13.229442], [1.166065, 4.826011, 13.298636], [-0.071385, 2.957041, 12.0734], [-0.072222, 6.553939, 12.059771], [1.161177, 4.807289, 10.853646], [1.160958, 8.324989, 10.867648], [2.381707, 6.603452, 9.655693], [1.156168, 2.594612, 9.899561], [1.134126, 8.410979, 8.45771], [-0.075085, 4.391931, 8.718973], [1.160305, 2.681978, 7.475615], [1.164473, 6.204511, 7.510334], [2.389469, 4.443315, 6.29494], [2.380669, 8.040598, 6.261952], [1.15054, 6.169347, 5.056179], [1.144143, 2.646241, 5.14182], [2.403367, 6.649323, 14.485609], [4.875521, 10.193579, 14.25041], [3.63983, 8.495178, 15.622849], [2.402305, 4.399039, 15.425637], [4.876645, 10.310612, 16.723827], [3.639504, 6.217843, 16.56171], [2.404634, 4.548756, 17.87049], [2.403061, 8.038679, 17.679757], [4.855865, 2.960827, 0.679607], [4.85531, 6.45039, 0.486799], [3.620071, 4.781247, 1.797619], [2.383673, 0.688681, 1.633873], [4.856945, 6.599924, 2.932658], [3.620295, 2.502598, 2.740535], [2.38456, 0.805252, 4.107827], [4.854853, 4.352087, 3.872704], [-1.300599, 8.353682, 13.21074], [3.637377, 4.823279, 13.303561], [2.3983, 2.958435, 12.072141], [2.400723, 6.545825, 12.067617], [3.630277, 4.806337, 10.858159], [3.625095, 8.343116, 10.915474], [4.873468, 6.598732, 9.652568], [3.629158, 2.606261, 9.917848], [3.631209, 8.382859, 8.468493], [2.395428, 4.387154, 8.721198], [3.623165, 2.672061, 7.475939], [3.628713, 6.164473, 7.488044], [4.8628, 4.443309, 6.291719], [4.867114, 8.040711, 6.262969], [3.621636, 6.178155, 5.06209], [3.617734, 2.644737, 5.138502], [4.878298, 6.649436, 14.48641], [-0.06704, 10.190465, 14.247225], [-1.302888, 8.496899, 15.613188], [4.874752, 4.399787, 15.426397], [-0.066989, 10.310011, 16.723365], [-1.301585, 6.219208, 16.560985], [4.876921, 4.548815, 17.870298], [4.876658, 8.038342, 17.680329], [-0.086519, 2.960197, 0.67873], [-0.087439, 6.450963, 0.486966], [6.092094, 4.780138, 1.798737], [4.855248, 0.689202, 1.629757], [-0.085544, 6.597899, 2.933631], [6.091472, 2.503048, 2.741933], [4.856327, 0.808975, 4.101273], [-0.08743, 4.348347, 3.877681], [1.173995, 8.353755, 13.211212], [6.11161, 4.827677, 13.299315], [4.870742, 2.967153, 12.087226], [4.866846, 6.548194, 12.069313], [6.1012, 4.812046, 10.852821], [-1.327746, 8.323604, 10.865986], [-0.078425, 6.610236, 9.64343], [6.100008, 2.609865, 9.919999], [-1.286299, 8.409566, 8.458174], [4.864857, 4.37715, 8.711601], [6.115332, 2.67325, 7.479944], [6.090025, 6.203586, 7.51178], [-0.084788, 4.454989, 6.304009], [-0.082607, 8.045512, 6.280242], [6.092213, 6.169916, 5.058046], [6.089767, 2.645248, 5.142769]]}}, {"cell": "clean Σ7(0001) twist boundary", "dft_version": "0.2.0", "k_mesh": [5, 5, 2], "energy_eV": -431046.17620130535, "stress_GPa": [[-1.3442, -0.006, 0.0108], [-0.006, -1.329, -0.0313], [0.0108, -0.0313, -3.2466]], "total_site_moment_bohr_magnetons": 160.09, "start_made_by": "relaxation in the learned potential PET-OMat", "start_angstrom": {"symbols": ["Co", "Co", "Co", "Co", "Co", "Co", "Co", "Co", "Co", "Co", "Co", "Co", "Co", "Co", "Co", "Co", "Co", "Co", "Co", "Co", "Co", "Co", "Co", "Co", "Co", "Co", "Co", "Co", "Co", "Co", "Co", "Co", "Co", "Co", "Co", "Co", "Co", "Co", "Co", "Co", "Co", "Co", "Co", "Co", "Co", "Co", "Co", "Co", "Co", "Co", "Co", "Co", "Co", "Co", "Co", "Co", "Co", "Co", "Co", "Co", "Co", "Co", "Co", "Co", "Co", "Co", "Co", "Co", "Co", "Co", "Co", "Co", "Co", "Co", "Co", "Co", "Co", "Co", "Co", "Co", "Co", "Co", "Co", "Co"], "cell": [[6.178, 2.140122, 0.0], [1.2356, 6.420366, 0.0], [1.2356, -3.56687, 24.167073]], "positions": [[3.109958, 3.232717, 21.205928], [8.099019, 4.728176, 19.216501], [3.102737, -1.06841, 21.168282], [1.842533, -1.735277, 19.167559], [4.30839, 1.082923, 21.205928], [3.066512, 0.329176, 19.167559], [5.570951, 3.195693, 21.205928], [4.329766, 2.503778, 19.193029], [5.565366, -1.063092, 21.180393], [5.607125, 4.547676, 19.216501], [6.792076, 1.072266, 21.168282], [5.461155, 0.375604, 19.216501], [8.036886, 3.227232, 21.168282], [6.844653, 2.497068, 19.167559], [0.62075, 0.366037, 1.018913], [8.038783, 4.641519, 23.182431], [1.853599, 2.504658, 1.017459], [1.856845, -1.771724, 23.183884], [3.093213, 4.64079, 1.018913], [3.09092, 0.359794, 23.183884], [4.332936, 6.784751, 1.018913], [4.329766, 2.503778, 23.198662], [4.329766, 2.503778, 1.002681], [4.326596, -1.777195, 23.182431], [5.568612, 4.647761, 1.017459], [5.56632, 0.366766, 23.182431], [6.802687, 6.77928, 1.017459], [6.805933, 2.502897, 23.183884], [0.560513, 0.27938, 4.984842], [5.549575, 1.774838, 2.995415], [1.814879, 2.510487, 5.033784], [0.622646, 1.780323, 3.033061], [3.198378, 4.631952, 4.984842], [1.867456, 3.935289, 3.033061], [3.052408, 0.459879, 4.984842], [3.094166, 6.070648, 3.02095], [4.329766, 2.503778, 5.008314], [3.088582, 1.811862, 2.995415], [5.593021, 4.678379, 5.033784], [4.351142, 3.924633, 2.995415], [6.816999, 6.742833, 5.033784], [5.556796, 6.075965, 3.033061], [1.35106, -1.677017, 15.078952], [6.196111, 0.234161, 17.068379], [4.862754, 3.838095, 15.116598], [3.460077, 3.582513, 17.117321], [7.140845, 2.893567, 15.078952], [5.698824, 2.717583, 17.117321], [3.261794, -0.125582, 15.078952], [1.858566, -0.349718, 17.091851], [6.800966, 5.357274, 15.104486], [4.126539, -1.165478, 17.068379], [2.90772, 2.2982, 15.116598], [7.609048, 4.162406, 17.068379], [5.218825, 1.375039, 15.116598], [3.830398, 1.211237, 17.117321], [2.564355, 4.742569, 11.098894], [6.095178, 0.264987, 13.102449], [4.855951, 3.824851, 11.100347], [3.448776, 3.620003, 13.100996], [7.151322, 2.913273, 11.098894], [5.736941, 2.708625, 13.100996], [3.273622, -0.144509, 11.098894], [1.858566, -0.349718, 13.086218], [6.800966, 5.357274, 11.115126], [5.38591, 5.152064, 13.102449], [2.922591, 2.298931, 11.100347], [1.508211, 2.094282, 13.102449], [5.210756, 1.387552, 11.100347], [3.803581, 1.182705, 13.100996], [2.463421, 4.773394, 7.132964], [7.308473, 6.684573, 9.122391], [4.829134, 3.796319, 7.084023], [3.440708, 3.632517, 9.084745], [1.050484, 0.84515, 7.132964], [5.751812, 2.709356, 9.084745], [4.532993, 6.173033, 7.132964], [1.858566, -0.349718, 9.096857], [6.800966, 5.357274, 7.109492], [5.397738, 5.133138, 9.122391], [2.960709, 2.289972, 7.084023], [1.518688, 2.113989, 9.122391], [5.199456, 1.425042, 7.084023], [3.796779, 1.169461, 9.084745]]}, "relaxed_by_dft_angstrom": {"symbols": ["Co", "Co", "Co", "Co", "Co", "Co", "Co", "Co", "Co", "Co", "Co", "Co", "Co", "Co", "Co", "Co", "Co", "Co", "Co", "Co", "Co", "Co", "Co", "Co", "Co", "Co", "Co", "Co", "Co", "Co", "Co", "Co", "Co", "Co", "Co", "Co", "Co", "Co", "Co", "Co", "Co", "Co", "Co", "Co", "Co", "Co", "Co", "Co", "Co", "Co", "Co", "Co", "Co", "Co", "Co", "Co", "Co", "Co", "Co", "Co", "Co", "Co", "Co", "Co", "Co", "Co", "Co", "Co", "Co", "Co", "Co", "Co", "Co", "Co", "Co", "Co", "Co", "Co", "Co", "Co", "Co", "Co", "Co", "Co"], "cell": [[6.178, 2.140122, 0.0], [1.2356, 6.420366, 0.0], [1.2356, -3.56687, 24.167073]], "positions": [[3.113488, 3.237392, 21.178122], [8.104955, 4.732617, 19.207993], [3.109112, -1.064983, 21.14821], [1.845696, -1.74068, 19.164713], [4.302576, 1.083643, 21.178122], [3.06961, 0.334617, 19.164713], [5.573234, 3.190298, 21.178122], [4.329766, 2.503778, 19.206269], [5.565366, -1.063092, 21.175832], [5.608003, 4.540315, 19.207993], [6.791856, 1.065032, 21.14821], [5.454341, 0.378523, 19.207993], [8.030731, 3.231041, 21.14821], [6.838393, 2.497031, 19.164713], [0.619379, 0.366729, 1.002921], [8.040153, 4.640826, 23.198422], [1.853692, 2.502887, 0.995248], [1.855358, -1.77269, 23.206095], [3.093298, 4.639257, 1.002921], [3.0925, 0.358989, 23.206095], [4.334221, 6.785591, 1.002921], [4.329766, 2.503778, 23.218346], [4.329766, 2.503778, 0.982997], [4.325311, -1.778036, 23.198422], [5.567032, 4.648567, 0.995248], [5.566234, 0.368299, 23.198422], [6.804175, 6.780246, 0.995248], [6.805841, 2.504668, 23.206095], [0.554578, 0.274939, 4.99335], [5.546044, 1.770163, 3.023222], [1.821139, 2.510525, 5.03663], [0.628802, 1.776515, 3.053133], [3.205192, 4.629032, 4.99335], [1.867677, 3.942524, 3.053133], [3.051529, 0.467241, 4.99335], [3.094166, 6.070648, 3.025511], [4.329766, 2.503778, 4.995074], [3.086298, 1.817257, 3.023222], [5.589923, 4.672939, 5.03663], [4.356956, 3.923913, 3.023222], [6.813837, 6.748235, 5.03663], [5.55042, 6.072539, 3.053133], [1.356725, -1.678507, 15.106758], [6.203522, 0.234343, 17.076887], [4.869883, 3.839346, 15.13667], [3.459219, 3.588715, 17.120167], [7.136722, 2.889405, 15.106758], [5.704623, 2.715225, 17.120167], [3.260251, -0.119931, 15.106758], [1.858566, -0.349718, 17.078611], [6.800966, 5.357274, 15.109048], [4.122676, -1.15915, 17.076887], [2.903072, 2.303748, 15.13667], [7.6055, 4.155896, 17.076887], [5.216344, 1.368239, 15.13667], [3.825457, 1.207394, 17.120167], [2.563706, 4.741177, 11.114885], [6.095826, 0.266379, 13.086458], [4.854928, 3.8263, 11.122559], [3.44701, 3.619842, 13.078785], [7.15044, 2.914531, 11.114885], [5.737685, 2.710235, 13.078785], [3.275152, -0.144374, 11.114885], [1.858566, -0.349718, 13.066533], [6.800966, 5.357274, 11.13481], [5.384381, 5.15193, 13.086458], [2.921848, 2.29732, 11.122559], [1.509092, 2.093025, 13.086458], [5.212523, 1.387713, 11.122559], [3.804604, 1.181256, 13.078785], [2.45601, 4.773212, 7.124457], [7.302807, 6.686062, 9.094585], [4.834076, 3.800162, 7.081176], [3.443188, 3.639317, 9.064674], [1.054032, 0.851659, 7.124457], [5.756461, 2.703808, 9.064674], [4.536856, 6.166706, 7.124457], [1.858566, -0.349718, 9.092295], [6.800966, 5.357274, 7.122733], [5.399281, 5.127486, 9.094585], [2.95491, 2.292331, 7.081176], [1.52281, 2.118151, 9.094585], [5.200313, 1.418841, 7.081176], [3.78965, 1.168209, 9.064674]]}}, {"cell": "Σ7(0001) twist boundary with one Fe", "site": "in place of one Co, 0.0 Å from site 1, with like sites only 2.26 Å apart, 13 neighbours at 2.30–3.10 Å and the next at 3.35, +2.9 µB", "energy_from_the_grain_eV": -0.116, "dft_version": "0.2.0", "k_mesh": [5, 5, 2], "energy_eV": -430400.5483343433, "stress_GPa": [[-1.5435, -0.0433, -0.016], [-0.0433, -1.5342, 0.0208], [-0.016, 0.0208, -3.4603]], "total_site_moment_bohr_magnetons": 160.79, "start_made_by": "relaxation in the learned potential PET-OMat", "start_angstrom": {"symbols": ["Co", "Co", "Co", "Co", "Co", "Co", "Co", "Co", "Co", "Co", "Co", "Co", "Co", "Co", "Co", "Co", "Co", "Co", "Co", "Co", "Co", "Co", "Co", "Co", "Co", "Co", "Co", "Co", "Fe", "Co", "Co", "Co", "Co", "Co", "Co", "Co", "Co", "Co", "Co", "Co", "Co", "Co", "Co", "Co", "Co", "Co", "Co", "Co", "Co", "Co", "Co", "Co", "Co", "Co", "Co", "Co", "Co", "Co", "Co", "Co", "Co", "Co", "Co", "Co", "Co", "Co", "Co", "Co", "Co", "Co", "Co", "Co", "Co", "Co", "Co", "Co", "Co", "Co", "Co", "Co", "Co", "Co", "Co", "Co"], "cell": [[6.178, 2.140122, 0.0], [1.2356, 6.420366, 0.0], [1.2356, -3.56687, 24.167073]], "positions": [[3.107861, 3.239313, 21.180982], [8.097961, 4.73633, 19.213683], [3.102528, -1.061923, 21.150617], [1.839953, -1.739684, 19.169574], [4.297045, 1.085808, 21.180688], [3.064596, 0.338223, 19.16724], [5.567612, 3.192399, 21.18099], [4.325286, 2.504111, 19.210546], [5.558335, -1.061074, 21.17858], [5.598889, 4.540665, 19.211923], [6.785376, 1.066881, 21.151095], [5.448361, 0.378891, 19.209865], [8.025265, 3.233816, 21.151788], [6.835587, 2.498584, 19.170196], [0.611138, 0.369713, 1.00779], [8.032137, 4.643526, 23.200176], [1.846309, 2.508951, 0.995786], [1.848042, -1.770836, 23.207335], [3.085839, 4.639842, 1.004408], [3.084759, 0.361715, 23.206894], [4.326607, 6.788938, 1.001924], [4.321618, 2.505432, 23.219979], [4.320209, 2.5054, 0.984042], [4.31684, -1.77593, 23.199439], [5.557638, 4.65206, 0.993627], [5.558517, 0.369968, 23.199951], [6.796768, 6.782531, 0.994322], [6.798362, 2.506756, 23.20682], [0.515311, 0.276153, 5.035458], [5.535897, 1.770734, 3.018285], [1.808193, 2.506658, 5.050205], [0.622603, 1.786267, 3.0368], [3.184399, 4.6077, 4.994997], [1.854881, 3.94994, 3.063525], [3.028519, 0.458172, 4.99802], [3.08762, 6.0701, 3.010562], [4.299857, 2.499338, 4.99738], [3.070972, 1.816421, 3.026209], [5.566531, 4.686367, 5.032573], [4.353109, 3.922126, 3.026222], [6.778476, 6.734082, 5.046767], [5.538138, 6.077314, 3.048931], [1.369864, -1.678635, 15.113685], [6.214946, 0.233437, 17.084693], [4.883089, 3.83973, 15.143523], [3.470335, 3.589785, 17.127552], [7.149553, 2.889164, 15.112964], [5.713086, 2.71511, 17.125047], [3.272861, -0.119738, 15.113416], [1.868879, -0.350882, 17.084175], [6.815183, 5.35717, 15.11582], [4.136944, -1.15816, 17.080782], [2.916964, 2.304185, 15.144206], [7.618716, 4.152208, 17.08254], [5.229916, 1.367887, 15.144036], [3.837315, 1.205873, 17.125648], [2.57974, 4.740709, 11.124324], [6.109931, 0.267627, 13.094928], [4.870657, 3.828085, 11.130951], [3.461214, 3.620771, 13.08738], [7.166699, 2.915076, 11.126867], [5.750966, 2.711052, 13.086772], [3.292523, -0.143446, 11.124606], [1.872986, -0.349412, 13.074414], [6.815693, 5.359348, 11.145224], [5.398658, 5.152476, 13.095182], [2.939688, 2.299024, 11.131927], [1.523655, 2.094082, 13.094877], [5.228593, 1.388524, 11.131358], [3.818763, 1.182082, 13.087451], [2.470704, 4.781046, 7.129482], [7.319673, 6.686866, 9.102997], [4.861137, 3.793393, 7.0771], [3.461896, 3.640958, 9.06888], [1.087678, 0.852107, 7.16109], [5.772168, 2.705251, 9.07908], [4.556115, 6.166377, 7.129088], [1.877807, -0.352988, 9.110192], [6.81621, 5.356799, 7.131857], [5.415459, 5.127389, 9.100363], [2.967213, 2.298669, 7.088763], [1.539348, 2.12454, 9.115824], [5.213106, 1.418716, 7.100514], [3.803155, 1.168956, 9.072525]]}, "relaxed_by_dft_angstrom": {"symbols": ["Co", "Co", "Co", "Co", "Co", "Co", "Co", "Co", "Co", "Co", "Co", "Co", "Co", "Co", "Co", "Co", "Co", "Co", "Co", "Co", "Co", "Co", "Co", "Co", "Co", "Co", "Co", "Co", "Fe", "Co", "Co", "Co", "Co", "Co", "Co", "Co", "Co", "Co", "Co", "Co", "Co", "Co", "Co", "Co", "Co", "Co", "Co", "Co", "Co", "Co", "Co", "Co", "Co", "Co", "Co", "Co", "Co", "Co", "Co", "Co", "Co", "Co", "Co", "Co", "Co", "Co", "Co", "Co", "Co", "Co", "Co", "Co", "Co", "Co", "Co", "Co", "Co", "Co", "Co", "Co", "Co", "Co", "Co", "Co"], "cell": [[6.178, 2.140122, 0.0], [1.2356, 6.420366, 0.0], [1.2356, -3.56687, 24.167073]], "positions": [[3.107462, 3.238467, 21.185686], [8.09838, 4.738519, 19.213447], [3.1008, -1.061368, 21.153049], [1.839241, -1.738033, 19.170197], [4.297597, 1.085128, 21.1824], [3.065158, 0.338375, 19.165398], [5.566787, 3.192907, 21.186094], [4.325353, 2.504653, 19.209714], [5.557867, -1.061648, 21.178588], [5.599148, 4.540051, 19.211708], [6.785189, 1.06751, 21.155049], [5.448379, 0.379668, 19.209436], [8.025043, 3.233597, 21.154703], [6.835675, 2.498877, 19.170384], [0.610979, 0.370906, 1.014448], [8.030498, 4.644125, 23.198272], [1.845885, 2.51249, 0.998003], [1.848506, -1.769501, 23.205464], [3.087931, 4.639155, 1.006441], [3.083641, 0.363415, 23.199931], [4.328555, 6.789541, 1.005086], [4.320915, 2.504944, 23.218747], [4.317887, 2.505338, 0.98871], [4.315778, -1.774724, 23.194741], [5.555907, 4.653657, 0.994804], [5.558483, 0.369432, 23.195152], [6.796679, 6.781276, 0.998219], [6.797693, 2.50751, 23.203034], [0.521593, 0.272028, 5.003764], [5.52801, 1.770532, 3.004817], [1.812167, 2.511417, 5.048425], [0.625868, 1.799892, 3.022989], [3.19236, 4.606995, 5.012144], [1.860062, 3.96414, 3.069191], [3.039035, 0.456432, 5.001175], [3.098616, 6.069754, 2.995489], [4.29633, 2.49742, 5.006727], [3.068697, 1.820009, 3.026955], [5.569795, 4.694378, 5.03515], [4.356862, 3.922212, 3.030639], [6.778221, 6.734109, 5.056797], [5.54269, 6.079448, 3.045561], [1.369712, -1.67916, 15.112684], [6.215884, 0.234385, 17.084818], [4.882804, 3.840089, 15.141755], [3.471392, 3.590764, 17.130145], [7.150184, 2.890066, 15.110056], [5.714092, 2.71669, 17.125781], [3.273154, -0.120436, 15.111516], [1.869279, -0.35045, 17.085547], [6.815365, 5.357196, 15.115694], [4.138383, -1.155904, 17.081988], [2.917976, 2.303955, 15.142614], [7.619404, 4.153441, 17.082923], [5.23039, 1.368705, 15.141921], [3.837688, 1.207779, 17.124972], [2.578245, 4.738763, 11.12434], [6.109995, 0.266665, 13.09629], [4.86977, 3.826171, 11.129157], [3.462412, 3.619863, 13.090773], [7.165263, 2.913293, 11.123704], [5.751923, 2.710023, 13.089781], [3.291722, -0.144245, 11.124744], [1.873312, -0.350365, 13.078413], [6.814908, 5.355836, 11.14106], [5.399215, 5.151435, 13.09748], [2.938445, 2.297768, 11.128605], [1.524686, 2.093347, 13.095793], [5.227439, 1.387192, 11.129686], [3.818702, 1.181723, 13.090335], [2.469455, 4.779023, 7.142509], [7.317071, 6.68466, 9.109944], [4.854667, 3.790449, 7.071852], [3.460007, 3.638722, 9.072146], [1.083739, 0.842155, 7.160355], [5.769708, 2.70472, 9.078847], [4.547885, 6.16174, 7.129345], [1.875761, -0.354019, 9.112099], [6.814519, 5.35158, 7.129265], [5.41237, 5.126279, 9.103599], [2.964459, 2.291409, 7.0837], [1.536876, 2.121169, 9.111329], [5.210753, 1.420744, 7.100627], [3.802291, 1.166737, 9.073372]]}}, {"cell": "Σ7(0001) twist boundary with one Fe", "site": "in place of one Co, 0.0 Å from site 3, 12 neighbours at 2.41–2.54 Å and the next at 3.43, +2.9 µB", "energy_from_the_grain_eV": -0.103, "dft_version": "0.2.0", "k_mesh": [5, 5, 2], "energy_eV": -430400.5349634074, "stress_GPa": [[-1.566, -0.0046, 0.0108], [-0.0046, -1.5541, -0.0317], [0.0108, -0.0317, -3.5534]], "total_site_moment_bohr_magnetons": 160.81, "start_made_by": "relaxation in the learned potential PET-OMat", "start_angstrom": {"symbols": ["Co", "Co", "Co", "Co", "Co", "Co", "Co", "Co", "Co", "Co", "Co", "Co", "Co", "Co", "Co", "Co", "Co", "Co", "Co", "Co", "Co", "Co", "Co", "Co", "Co", "Co", "Co", "Co", "Co", "Co", "Co", "Co", "Co", "Co", "Co", "Co", "Fe", "Co", "Co", "Co", "Co", "Co", "Co", "Co", "Co", "Co", "Co", "Co", "Co", "Co", "Co", "Co", "Co", "Co", "Co", "Co", "Co", "Co", "Co", "Co", "Co", "Co", "Co", "Co", "Co", "Co", "Co", "Co", "Co", "Co", "Co", "Co", "Co", "Co", "Co", "Co", "Co", "Co", "Co", "Co", "Co", "Co", "Co", "Co"], "cell": [[6.178, 2.140122, 0.0], [1.2356, 6.420366, 0.0], [1.2356, -3.56687, 24.167073]], "positions": [[3.115593, 3.238084, 21.18008], [8.107481, 4.733369, 19.21132], [3.111473, -1.06445, 21.150515], [1.847867, -1.739765, 19.168599], [4.305041, 1.084306, 21.18008], [3.071849, 0.335225, 19.168599], [5.575545, 3.191288, 21.18008], [4.33206, 2.504559, 19.210028], [5.56766, -1.062311, 21.178007], [5.610154, 4.540911, 19.21132], [6.793901, 1.06588, 21.150515], [5.456545, 0.379521, 19.21132], [8.033207, 3.232005, 21.150515], [6.840863, 2.497852, 19.168599], [0.623364, 0.369732, 1.000965], [8.042229, 4.641454, 23.199461], [1.853413, 2.503697, 0.994443], [1.857158, -1.771999, 23.206068], [3.092823, 4.640393, 1.000965], [3.095119, 0.359388, 23.206068], [4.337593, 6.783797, 1.000965], [4.33206, 2.504559, 23.218038], [4.33206, 2.504559, 0.986449], [4.32758, -1.77699, 23.199461], [5.570635, 4.651562, 0.994443], [5.568769, 0.368969, 23.199461], [6.807731, 6.778787, 0.994443], [6.808303, 2.505923, 23.206068], [0.563493, 0.275859, 4.998085], [5.556182, 1.768767, 3.009312], [1.811321, 2.503759, 5.049267], [0.624801, 1.775801, 3.061527], [3.204056, 4.635479, 4.998085], [1.874414, 3.938602, 3.061527], [3.050631, 0.46222, 4.998085], [3.09646, 6.071429, 3.021936], [4.33206, 2.504559, 4.995222], [3.082784, 1.812335, 3.009312], [5.591737, 4.687983, 5.049267], [4.357214, 3.932577, 3.009312], [6.828722, 6.742301, 5.049267], [5.554566, 6.07952, 3.061527], [1.359236, -1.677652, 15.113514], [6.206226, 0.234983, 17.082167], [4.872272, 3.840176, 15.143617], [3.46155, 3.589325, 17.125769], [7.138971, 2.889963, 15.113514], [5.706749, 2.71606, 17.125769], [3.262373, -0.118998, 15.113514], [1.86086, -0.348937, 17.084043], [6.80326, 5.358055, 15.116031], [4.124888, -1.157942, 17.082167], [2.905277, 2.304588, 15.143617], [7.607466, 4.156394, 17.082167], [5.218632, 1.368914, 15.143617], [3.82788, 1.208294, 17.125769], [2.565735, 4.742506, 11.124708], [6.098426, 0.266815, 13.094976], [4.857686, 3.827327, 11.134144], [3.449367, 3.620849, 13.087437], [7.15334, 2.915268, 11.124708], [5.740143, 2.710849, 13.087437], [3.277104, -0.144095, 11.124708], [1.86086, -0.348937, 13.074941], [6.80326, 5.358055, 11.143695], [5.386821, 5.15315, 13.094976], [2.923697, 2.298381, 11.134144], [1.510933, 2.093714, 13.094976], [5.214796, 1.38797, 11.134144], [3.806671, 1.18198, 13.087437], [2.4639, 4.769987, 7.133817], [7.305683, 6.687536, 9.103537], [4.841029, 3.808178, 7.104945], [3.445659, 3.640241, 9.08034], [1.050057, 0.849597, 7.133817], [5.75879, 2.704364, 9.08034], [4.539821, 6.174338, 7.133817], [1.86086, -0.348937, 9.100717], [6.80326, 5.358055, 7.133359], [5.400683, 5.128426, 9.103537], [2.948608, 2.293531, 7.104945], [1.525412, 2.118082, 9.103537], [5.206542, 1.41197, 7.104945], [3.791731, 1.169073, 9.08034]]}, "relaxed_by_dft_angstrom": {"symbols": ["Co", "Co", "Co", "Co", "Co", "Co", "Co", "Co", "Co", "Co", "Co", "Co", "Co", "Co", "Co", "Co", "Co", "Co", "Co", "Co", "Co", "Co", "Co", "Co", "Co", "Co", "Co", "Co", "Co", "Co", "Co", "Co", "Co", "Co", "Co", "Co", "Fe", "Co", "Co", "Co", "Co", "Co", "Co", "Co", "Co", "Co", "Co", "Co", "Co", "Co", "Co", "Co", "Co", "Co", "Co", "Co", "Co", "Co", "Co", "Co", "Co", "Co", "Co", "Co", "Co", "Co", "Co", "Co", "Co", "Co", "Co", "Co", "Co", "Co", "Co", "Co", "Co", "Co", "Co", "Co", "Co", "Co", "Co", "Co"], "cell": [[6.178, 2.140122, 0.0], [1.2356, 6.420366, 0.0], [1.2356, -3.56687, 24.167073]], "positions": [[3.115025, 3.237184, 21.183909], [8.107781, 4.734817, 19.21113], [3.110609, -1.06522, 21.15287], [1.84755, -1.739557, 19.168288], [4.306106, 1.084264, 21.183909], [3.071828, 0.334847, 19.168288], [5.575049, 3.19223, 21.183909], [4.33206, 2.504559, 19.210115], [5.56766, -1.062311, 21.178783], [5.611259, 4.539926, 19.21113], [6.793665, 1.067013, 21.15287], [5.45514, 0.379057, 19.21113], [8.034305, 3.231642, 21.15287], [6.841202, 2.498023, 19.168288], [0.625712, 0.370444, 1.002005], [8.041886, 4.640735, 23.199031], [1.85054, 2.502308, 0.995142], [1.85639, -1.771728, 23.198662], [3.091032, 4.64207, 1.002005], [3.095269, 0.358588, 23.198662], [4.337036, 6.781408, 1.002005], [4.33206, 2.504559, 23.213284], [4.33206, 2.504559, 0.99946], [4.327129, -1.776332, 23.199031], [5.57087, 4.654744, 0.995142], [5.569565, 0.369032, 23.199031], [6.810369, 6.776992, 0.995142], [6.808921, 2.506452, 23.198662], [0.565753, 0.263244, 5.002616], [5.564712, 1.764822, 2.992036], [1.797103, 2.49519, 5.056171], [0.614939, 1.773241, 3.064839], [3.213849, 4.643743, 5.002616], [1.881561, 3.931341, 3.064839], [3.038578, 0.466569, 5.002616], [3.09646, 6.071429, 3.013121], [4.33206, 2.504559, 4.993245], [3.075102, 1.80692, 2.992036], [5.591424, 4.704581, 5.056171], [4.356365, 3.941936, 2.992036], [6.843252, 6.734273, 5.056171], [5.55728, 6.08934, 3.064839], [1.358577, -1.677723, 15.112571], [6.206885, 0.234356, 17.083643], [4.871562, 3.840183, 15.142775], [3.461806, 3.589078, 17.12678], [7.139238, 2.890569, 15.112571], [5.706407, 2.715962, 17.12678], [3.262764, -0.119533, 15.112571], [1.86086, -0.348937, 17.085871], [6.80326, 5.358055, 15.11666], [4.125101, -1.157058, 17.083643], [2.905625, 2.30397, 15.142775], [7.606593, 4.156137, 17.083643], [5.218993, 1.369525, 15.142775], [3.827967, 1.208638, 17.12678], [2.565591, 4.742825, 11.12503], [6.098205, 0.266596, 13.09723], [4.858065, 3.826666, 11.13223], [3.449887, 3.620987, 13.090677], [7.153689, 2.915233, 11.12503], [5.740001, 2.71033, 13.090677], [3.276899, -0.14438, 11.12503], [1.86086, -0.348937, 13.07841], [6.80326, 5.358055, 11.142275], [5.38712, 5.153067, 13.09723], [2.924079, 2.29904, 11.13223], [1.510855, 2.094014, 13.09723], [5.214035, 1.387972, 11.13223], [3.806292, 1.182362, 13.090677], [2.467011, 4.76913, 7.135748], [7.305769, 6.688251, 9.104146], [4.841444, 3.811083, 7.09797], [3.446195, 3.637662, 9.081458], [1.04776, 0.847332, 7.135748], [5.756289, 2.70519, 9.081458], [4.539009, 6.177461, 7.135748], [1.86086, -0.348937, 9.099811], [6.80326, 5.358055, 7.136397], [5.400022, 5.128143, 9.104146], [2.945885, 2.292437, 7.09797], [1.525989, 2.11765, 9.104146], [5.208851, 1.410158, 7.09797], [3.793697, 1.170826, 9.081458]]}}, {"cell": "Σ7(0001) twist boundary with one Fe", "site": "in place of one Co, 0.0 Å from site 2, with like sites only 2.35 Å apart, 13 neighbours at 2.36–3.09 Å and the next at 3.44, +2.9 µB", "energy_from_the_grain_eV": -0.081, "dft_version": "0.2.0", "k_mesh": [5, 5, 2], "energy_eV": -430400.5139800192, "stress_GPa": [[-1.4692, -0.0291, -0.0309], [-0.0291, -1.5698, -0.1752], [-0.0309, -0.1752, -3.4628]], "total_site_moment_bohr_magnetons": 160.79, "start_made_by": "relaxation in the learned potential PET-OMat", "start_angstrom": {"symbols": ["Co", "Co", "Co", "Co", "Co", "Co", "Co", "Co", "Co", "Co", "Co", "Co", "Co", "Co", "Co", "Co", "Co", "Co", "Co", "Co", "Co", "Co", "Co", "Co", "Co", "Co", "Co", "Co", "Co", "Co", "Co", "Co", "Co", "Co", "Co", "Co", "Co", "Co", "Fe", "Co", "Co", "Co", "Co", "Co", "Co", "Co", "Co", "Co", "Co", "Co", "Co", "Co", "Co", "Co", "Co", "Co", "Co", "Co", "Co", "Co", "Co", "Co", "Co", "Co", "Co", "Co", "Co", "Co", "Co", "Co", "Co", "Co", "Co", "Co", "Co", "Co", "Co", "Co", "Co", "Co", "Co", "Co", "Co", "Co"], "cell": [[6.178, 2.140122, 0.0], [1.2356, 6.420366, 0.0], [1.2356, -3.56687, 24.167073]], "positions": [[3.117966, 3.217609, 21.180803], [8.113017, 4.710107, 19.21301], [3.113832, -1.085662, 21.151621], [1.84722, -1.753412, 19.171464], [4.307438, 1.063798, 21.180896], [3.075498, 0.317609, 19.169849], [5.578391, 3.170457, 21.180591], [4.334248, 2.488316, 19.210663], [5.570092, -1.085034, 21.177894], [5.609786, 4.522735, 19.208388], [6.794731, 1.044621, 21.151986], [5.455393, 0.354355, 19.212791], [8.034747, 3.209198, 21.150249], [6.838773, 2.478888, 19.166777], [0.625262, 0.335699, 1.001957], [8.044122, 4.616317, 23.198659], [1.85997, 2.476294, 0.993963], [1.858964, -1.797252, 23.20815], [3.095834, 4.609853, 1.002723], [3.095818, 0.334637, 23.206719], [4.337192, 6.75795, 1.002626], [4.33448, 2.478823, 23.218941], [4.335252, 2.474574, 0.98254], [4.329463, -1.802732, 23.199494], [5.571207, 4.620873, 1.000475], [5.570298, 0.343408, 23.20021], [6.809221, 6.754754, 0.995863], [6.810011, 2.479962, 23.208016], [0.570463, 0.219394, 5.004119], [5.549232, 1.74577, 3.030312], [1.824173, 2.477571, 5.032233], [0.637741, 1.737588, 3.033521], [3.195054, 4.579321, 5.003009], [1.862939, 3.908793, 3.058352], [3.036008, 0.437645, 4.99134], [3.10347, 6.031642, 3.027999], [4.326878, 2.462866, 5.00427], [3.092285, 1.786321, 3.024043], [5.590626, 4.631623, 5.057748], [4.356178, 3.891934, 3.015603], [6.813883, 6.730957, 5.050393], [5.558344, 6.044295, 3.043177], [1.35902, -1.657696, 15.113131], [6.2053, 0.258357, 17.081981], [4.872314, 3.862024, 15.143727], [3.461806, 3.60147, 17.124594], [7.139162, 2.909737, 15.113129], [5.705426, 2.732901, 17.124375], [3.262486, -0.098798, 15.114694], [1.861019, -0.335059, 17.084269], [6.802587, 5.380687, 15.115609], [4.126199, -1.141434, 17.086771], [2.904456, 2.324699, 15.142801], [7.601135, 4.174664, 17.078226], [5.216482, 1.390549, 15.144842], [3.822164, 1.221601, 17.129511], [2.566163, 4.773714, 11.125266], [6.097375, 0.292972, 13.094764], [4.857967, 3.85634, 11.132522], [3.448658, 3.645908, 13.08705], [7.152523, 2.944362, 11.125517], [5.73875, 2.736217, 13.087677], [3.277297, -0.113588, 11.122719], [1.861021, -0.323286, 13.07508], [6.803853, 5.387352, 11.143933], [5.385765, 5.178385, 13.094251], [2.923419, 2.327135, 11.133725], [1.509788, 2.119319, 13.095138], [5.214291, 1.417482, 11.132653], [3.806019, 1.206796, 13.087139], [2.46268, 4.826781, 7.133022], [7.306688, 6.719658, 9.105241], [4.817875, 3.831006, 7.118012], [3.438489, 3.674824, 9.084719], [1.041126, 0.899721, 7.115501], [5.760441, 2.736139, 9.078174], [4.548202, 6.212791, 7.136432], [1.860874, -0.310634, 9.098296], [6.810606, 5.396403, 7.149123], [5.400322, 5.162244, 9.104872], [2.951891, 2.335128, 7.086764], [1.525559, 2.146661, 9.106317], [5.207435, 1.450404, 7.089859], [3.792898, 1.206583, 9.073432]]}, "relaxed_by_dft_angstrom": {"symbols": ["Co", "Co", "Co", "Co", "Co", "Co", "Co", "Co", "Co", "Co", "Co", "Co", "Co", "Co", "Co", "Co", "Co", "Co", "Co", "Co", "Co", "Co", "Co", "Co", "Co", "Co", "Co", "Co", "Co", "Co", "Co", "Co", "Co", "Co", "Co", "Co", "Co", "Co", "Fe", "Co", "Co", "Co", "Co", "Co", "Co", "Co", "Co", "Co", "Co", "Co", "Co", "Co", "Co", "Co", "Co", "Co", "Co", "Co", "Co", "Co", "Co", "Co", "Co", "Co", "Co", "Co", "Co", "Co", "Co", "Co", "Co", "Co", "Co", "Co", "Co", "Co", "Co", "Co", "Co", "Co", "Co", "Co", "Co", "Co"], "cell": [[6.178, 2.140122, 0.0], [1.2356, 6.420366, 0.0], [1.2356, -3.56687, 24.167073]], "positions": [[3.117928, 3.216153, 21.186221], [8.114617, 4.710868, 19.213473], [3.113244, -1.087302, 21.155014], [1.845993, -1.753439, 19.172633], [4.307461, 1.062996, 21.18387], [3.074965, 0.31639, 19.171114], [5.579549, 3.16986, 21.182715], [4.336355, 2.488207, 19.210398], [5.570047, -1.085947, 21.179962], [5.610519, 4.52219, 19.20842], [6.794272, 1.044219, 21.156227], [5.455258, 0.352366, 19.214137], [8.034332, 3.20748, 21.152059], [6.838972, 2.478375, 19.161594], [0.627204, 0.334515, 1.003291], [8.044373, 4.615195, 23.193874], [1.859072, 2.476143, 0.998118], [1.85976, -1.79923, 23.206907], [3.092152, 4.607358, 1.004188], [3.094233, 0.333808, 23.201334], [4.334796, 6.758012, 1.003798], [4.335446, 2.476543, 23.212771], [4.334343, 2.471109, 0.986564], [4.329079, -1.803437, 23.197284], [5.570502, 4.619093, 1.008859], [5.569995, 0.341549, 23.199525], [6.806342, 6.754756, 1.000345], [6.809961, 2.477997, 23.206626], [0.574067, 0.219655, 5.008226], [5.550555, 1.753197, 3.031905], [1.825161, 2.481971, 5.030698], [0.639, 1.734715, 3.024202], [3.192909, 4.578466, 5.008484], [1.853088, 3.908605, 3.059899], [3.021254, 0.451956, 4.994441], [3.107131, 6.028063, 3.029314], [4.326545, 2.46027, 5.008281], [3.091663, 1.787587, 3.016961], [5.59104, 4.646708, 5.043594], [4.344692, 3.892947, 3.001693], [6.815197, 6.739416, 5.061485], [5.557776, 6.054699, 3.028849], [1.358194, -1.657908, 15.111119], [6.206506, 0.261771, 17.083934], [4.871492, 3.863025, 15.140913], [3.461608, 3.603158, 17.125988], [7.1402, 2.910311, 15.110317], [5.704449, 2.735688, 17.121857], [3.263338, -0.098471, 15.114905], [1.862533, -0.33287, 17.085869], [6.802806, 5.381262, 15.115981], [4.126937, -1.139479, 17.087507], [2.904832, 2.324586, 15.140806], [7.600543, 4.177715, 17.079365], [5.215899, 1.391914, 15.143588], [3.822322, 1.223461, 17.133404], [2.567054, 4.771743, 11.122749], [6.097792, 0.293316, 13.097162], [4.858265, 3.853813, 11.130437], [3.448856, 3.646383, 13.089175], [7.15258, 2.942355, 11.126251], [5.739137, 2.735504, 13.090701], [3.278019, -0.115435, 11.120478], [1.861846, -0.322914, 13.079267], [6.80495, 5.385466, 11.141423], [5.386199, 5.178451, 13.096598], [2.923932, 2.325542, 11.131495], [1.510069, 2.119852, 13.09798], [5.21323, 1.41492, 11.130575], [3.805736, 1.207479, 13.090742], [2.467948, 4.828328, 7.137002], [7.307048, 6.71569, 9.109182], [4.820421, 3.82846, 7.113448], [3.438861, 3.671691, 9.086777], [1.045718, 0.900442, 7.116826], [5.76053, 2.735104, 9.079562], [4.553835, 6.200881, 7.127474], [1.864646, -0.312307, 9.100372], [6.81064, 5.396535, 7.143556], [5.401796, 5.160475, 9.109385], [2.95213, 2.331169, 7.077866], [1.526712, 2.143914, 9.10564], [5.20915, 1.451709, 7.096063], [3.793425, 1.206172, 9.075203]]}}], "run_times": ["r²SCAN lattice constants in the DFT code (2 atoms): 114 s on 16 vCPUs (AMD EPYC).", "r²SCAN equation of state in the DFT code (2 atoms): 35 s on 16 vCPUs (AMD EPYC).", "vibrations with the learned potential PET-OMat (96 atoms): 72 s on 16 vCPUs (AMD EPYC).", "search for sites, and vibrations, with the learned potential PET-OMat, 4 runs (80 to 96 atoms): 62 to 213 s each on 16 vCPUs (AMD EPYC, Intel Xeon).", "r²SCAN relaxation, 13 runs (80 to 96 atoms): 153 to 3,087 s each on 60 vCPUs (AMD EPYC, Intel Xeon).", "search for the boundary's structure with the learned potential PET-OMat, 3 runs (80 to 96 atoms): 78 to 117 s each on 16 vCPUs (Intel Xeon).", "r²SCAN relaxation (84 atoms): 2,105 s on 16 vCPUs (Intel Xeon)."]}